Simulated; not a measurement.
{"material": "I in Al at 500 K", "family": "solutes at the grain boundaries of a chip's metals", "design": {"metal": "Al", "solute": "I", "kelvin": 500}, "subject": "A solute's segregation to high-angle grain boundaries of a metal", "method": "The DFT code: r²SCAN with PAW at 420 eV and Gaussian smearing of 0.2 eV, extrapolated to none, with spin where the host is Ni, and a starting spin on solutes that may keep one. One solute lies in a cube of 108 atoms, or at one of three high-angle boundaries in a periodic bicrystal of 88 to 100. The learned potential PET-OMat (or PET-MAD, for O and F in Ni) picks up to four sites at each, and DFT relaxes them. The boundaries' widths, the harmonic vibrations and the thermal expansion come from such a potential. White and Coghlan's isotherm combines the sites. Each energy is corrected, from DFT's stress, for the strain that the cell would release if the grain could swell or the boundary widen. The boundary's stiffness is the potential's.", "check_against_measurements": {"summary": "Fourteen pairs, eleven in Cu or Ni and one each in Al, Pt and Nb, were compared with tracer diffusion, Auger spectra, microanalysis and boundary energies (among them Divinski and co-workers' on Ag, Bi, Ge and Ni in Cu), whose methods can differ by 0.3 eV, and by 0.9 for Fe in Cu. The change between two solutes, which was tested only in Cu and Ni, was 0.28 eV off, against 0.46 for predicting no change (in Cu alone, 0.27 against 0.34), with 17 of 18 large changes in the right direction, and our values were on average 0.2 eV too strong, and up to 0.5, or 0.7 for Co in Nb, a metal that isn't offered because one of our boundaries in it is unsound. The measured values were about 0.6 of ours, so the error grows with the strength, and none stronger than −1.1 eV was checked outside Fe. In Fe, which isn't offered, ten pairs did worse than predicting no change (0.55 against 0.35). Six more pairs, whose measurements are probably only bounds, came out 0.2 to 0.7 eV stronger than those, and nothing checks a solute in Ag, the deepest site or the added volume. The clean boundaries' energies, which the reports print, failed a check against hot metals (0.92 J/m² in Cu, against 0.63).", "properties": {"free energy of segregation to the boundaries": {"bar": "missed, with an error in a change of 0.28 eV on the fourteen pairs that we picked after seeing the measurements and before calculating, which is just at the bar and beats the 0.46 of predicting no change, and of 0.47 eV, with 12 of 18 large changes in the right direction, under the rules as first written, where predicting no change gives 0.39", "least_change_taken_as_resolved": "0.55 eV"}}, "failed": {"a clean boundary's energy": "an error in a change of 0.60 in the logarithm, against a bar of 0.30 and 0.50 for predicting no change"}}, "limits": "Three ordered boundaries stand for a polycrystal's. The sites fill independently, so solutes neither attract nor repel one another, beyond their own images 7 to 10 Å away. Whether the solute would dissolve or precipitate isn't tested. A site is set aside if the boundary rebuilds around it and stays so without the solute. In the small cell one grain can slide about 1 Å towards a solute. Such sites are kept, and their number is rough. A solute with no preference comes out near −0.05 eV, since the sites that are counted can make several monolayers. A solute with spin starts from one state in each cell, and no lower one is sought. In test cells of non-magnetic metals, of which only Cu's had a grain boundary, other starts lowered none by more than 0.13 eV, except Co in Au (0.7 eV).", "values": [{"property": "volume that one dissolved atom adds", "value": 18.653, "unit": "Å³"}, {"property": "free energy of segregation to the boundaries", "value": -1.792, "unit": "eV"}, {"property": "segregation energy at the deepest site that was calculated", "value": -2.247, "unit": "eV"}], "free_energy_of_segregation_eV_by_kelvin": {"400": -1.797, "500": -1.792, "600": -1.789, "700": -1.786, "800": -1.783, "900": -1.778}, "report": "Al is fcc here, with a = 3.993 Å and a bulk modulus of 92 GPa.\nIn the grain, I (in place of one Al, 12 neighbours at 2.96 Å and the next at 3.98) changes the volume by +18.65 Å³, or +117% of one Al atom's. The learned potential PET-OMat relaxed that cell, and r²SCAN relaxed it further.\nThe energy to move one I from the grain to each site, without vibrations, so that a negative one attracts it. The learned potential PET-OMat picked and first relaxed these sites, and r²SCAN in the DFT code relaxed them further wherever its forces asked for that. A site's number names a place in that clean boundary, and is the same for every solute in this metal. Its count can take in other sites that are nearly alike.\n  Σ5(210) tilt, clean 0.66 J/m² at 0 K:\n    -2.25 eV, counted as 5.6 sites/nm² (in place of one Al, 1.3 Å from site 2, 5 neighbours at 2.68–3.06 Å and the next at 3.44)\n    -1.77 eV, counted as 5.6 sites/nm² (in place of one Al, 0.2 Å from site 2, 12 neighbours at 2.97–3.23 Å and the next at 4.00)\n    -1.52 eV, counted as 5.6 sites/nm² (in place of one Al, 0.6 Å from site 3, 12 neighbours at 2.89–3.49 Å and the next at 3.74)\n  Σ9(221) tilt, clean 0.61 J/m² at 0 K:\n    -1.88 eV, counted as 8.4 sites/nm² (in place of one Al, 1.4 Å from site 4, with like sites only 2.82 Å apart, 5 neighbours at 2.74–3.12 Å and the next at 3.32)\n    -1.79 eV, counted as 4.2 sites/nm² (interstitial, with like sites only 2.79 Å apart, 6 neighbours at 2.91–3.08 Å and the next at 3.52)\n    -1.70 eV, counted as 4.2 sites/nm² (in place of one Al, 1.6 Å from site 1, with like sites only 2.82 Å apart, 5 neighbours at 2.91–3.00 Å and the next at 3.44)\n  Σ5(100) twist, clean 0.49 J/m² at 0 K:\n    -1.16 eV, counted as 10.0 sites/nm² (in place of one Al, 0.4 Å from site 1, with like sites only 2.62 Å apart, 11 neighbours at 2.60–3.35 Å and the next at 3.72)\n    -1.14 eV, counted as 5.0 sites/nm² (in place of one Al, 0.2 Å from site 2, 12 neighbours at 2.93–3.20 Å and the next at 3.91)\n    -0.66 eV, counted as 20.1 sites/nm² (in place of one Al, 1.1 Å from site 3, with like sites only 2.79 Å apart, 6 neighbours at 2.83–3.00 Å and the next at 3.42)\n    Sites set aside, since the metal stayed rebuilt in the potential once the solute was gone: 1.\nTo the three boundaries together, at 500 K and a quarter of a monolayer, the free energy of segregation is -1.79 eV. It would be -1.83 without the vibrations and thermal expansion, which are the learned potential's, on the structures that it relaxed.", "cells": [{"cell": "clean grain", "dft_version": "0.2.0", "k_mesh": [8, 8, 8], "energy_eV": -58364.29508489518, "stress_GPa": [[-0.036, 0.0, -0.0], [0.0, -0.036, 0.0], [-0.0, 0.0, -0.036]], "total_site_moment_bohr_magnetons": 0.0, "start_made_by": "the ideal lattice", "start_angstrom": {"symbols": ["Al", "Al", "Al", "Al", "Al", "Al", "Al", "Al", "Al", "Al", "Al", "Al", "Al", "Al", "Al", "Al", "Al", "Al", "Al", "Al", "Al", "Al", "Al", "Al", "Al", "Al", "Al", "Al", "Al", "Al", "Al", "Al", "Al", "Al", "Al", "Al", "Al", "Al", "Al", "Al", "Al", "Al", "Al", "Al", "Al", "Al", "Al", "Al", "Al", "Al", "Al", "Al", "Al", "Al", "Al", "Al", "Al", "Al", "Al", "Al", "Al", "Al", "Al", "Al", "Al", "Al", "Al", "Al", "Al", "Al", "Al", "Al", "Al", "Al", "Al", "Al", "Al", "Al", "Al", "Al", "Al", "Al", "Al", "Al", "Al", "Al", "Al", "Al", "Al", "Al", "Al", "Al", "Al", "Al", "Al", "Al", "Al", "Al", "Al", "Al", "Al", "Al", "Al", "Al", "Al", "Al", "Al", "Al"], "cell": [[11.9796, 0.0, 0.0], [0.0, 11.9796, 0.0], [0.0, 0.0, 11.9796]], "positions": [[0.0, 0.0, 0.0], [0.0, 1.9966, 1.9966], [1.9966, 0.0, 1.9966], [1.9966, 1.9966, 0.0], [0.0, 0.0, 3.9932], [0.0, 1.9966, 5.9898], [1.9966, 0.0, 5.9898], [1.9966, 1.9966, 3.9932], [0.0, 0.0, 7.9864], [0.0, 1.9966, 9.983], [1.9966, 0.0, 9.983], [1.9966, 1.9966, 7.9864], [0.0, 3.9932, 0.0], [0.0, 5.9898, 1.9966], [1.9966, 3.9932, 1.9966], [1.9966, 5.9898, 0.0], [0.0, 3.9932, 3.9932], [0.0, 5.9898, 5.9898], [1.9966, 3.9932, 5.9898], [1.9966, 5.9898, 3.9932], [0.0, 3.9932, 7.9864], [0.0, 5.9898, 9.983], [1.9966, 3.9932, 9.983], [1.9966, 5.9898, 7.9864], [0.0, 7.9864, 0.0], [0.0, 9.983, 1.9966], [1.9966, 7.9864, 1.9966], [1.9966, 9.983, 0.0], [0.0, 7.9864, 3.9932], [0.0, 9.983, 5.9898], [1.9966, 7.9864, 5.9898], [1.9966, 9.983, 3.9932], [0.0, 7.9864, 7.9864], [0.0, 9.983, 9.983], [1.9966, 7.9864, 9.983], [1.9966, 9.983, 7.9864], [3.9932, 0.0, 0.0], [3.9932, 1.9966, 1.9966], [5.9898, 0.0, 1.9966], [5.9898, 1.9966, 0.0], [3.9932, 0.0, 3.9932], [3.9932, 1.9966, 5.9898], [5.9898, 0.0, 5.9898], [5.9898, 1.9966, 3.9932], [3.9932, 0.0, 7.9864], [3.9932, 1.9966, 9.983], [5.9898, 0.0, 9.983], [5.9898, 1.9966, 7.9864], [3.9932, 3.9932, 0.0], [3.9932, 5.9898, 1.9966], [5.9898, 3.9932, 1.9966], [5.9898, 5.9898, 0.0], [3.9932, 3.9932, 3.9932], [3.9932, 5.9898, 5.9898], [5.9898, 3.9932, 5.9898], [5.9898, 5.9898, 3.9932], [3.9932, 3.9932, 7.9864], [3.9932, 5.9898, 9.983], [5.9898, 3.9932, 9.983], [5.9898, 5.9898, 7.9864], [3.9932, 7.9864, 0.0], [3.9932, 9.983, 1.9966], [5.9898, 7.9864, 1.9966], [5.9898, 9.983, 0.0], [3.9932, 7.9864, 3.9932], [3.9932, 9.983, 5.9898], [5.9898, 7.9864, 5.9898], [5.9898, 9.983, 3.9932], [3.9932, 7.9864, 7.9864], [3.9932, 9.983, 9.983], [5.9898, 7.9864, 9.983], [5.9898, 9.983, 7.9864], [7.9864, 0.0, 0.0], [7.9864, 1.9966, 1.9966], [9.983, 0.0, 1.9966], [9.983, 1.9966, 0.0], [7.9864, 0.0, 3.9932], [7.9864, 1.9966, 5.9898], [9.983, 0.0, 5.9898], [9.983, 1.9966, 3.9932], [7.9864, 0.0, 7.9864], [7.9864, 1.9966, 9.983], [9.983, 0.0, 9.983], [9.983, 1.9966, 7.9864], [7.9864, 3.9932, 0.0], [7.9864, 5.9898, 1.9966], [9.983, 3.9932, 1.9966], [9.983, 5.9898, 0.0], [7.9864, 3.9932, 3.9932], [7.9864, 5.9898, 5.9898], [9.983, 3.9932, 5.9898], [9.983, 5.9898, 3.9932], [7.9864, 3.9932, 7.9864], [7.9864, 5.9898, 9.983], [9.983, 3.9932, 9.983], [9.983, 5.9898, 7.9864], [7.9864, 7.9864, 0.0], [7.9864, 9.983, 1.9966], [9.983, 7.9864, 1.9966], [9.983, 9.983, 0.0], [7.9864, 7.9864, 3.9932], [7.9864, 9.983, 5.9898], [9.983, 7.9864, 5.9898], [9.983, 9.983, 3.9932], [7.9864, 7.9864, 7.9864], [7.9864, 9.983, 9.983], [9.983, 7.9864, 9.983], [9.983, 9.983, 7.9864]]}, "relaxed_by_dft_angstrom": {"symbols": ["Al", "Al", "Al", "Al", "Al", "Al", "Al", "Al", "Al", "Al", "Al", "Al", "Al", "Al", "Al", "Al", "Al", "Al", "Al", "Al", "Al", "Al", "Al", "Al", "Al", "Al", "Al", "Al", "Al", "Al", "Al", "Al", "Al", "Al", "Al", "Al", "Al", "Al", "Al", "Al", "Al", "Al", "Al", "Al", "Al", "Al", "Al", "Al", "Al", "Al", "Al", "Al", "Al", "Al", "Al", "Al", "Al", "Al", "Al", "Al", "Al", "Al", "Al", "Al", "Al", "Al", "Al", "Al", "Al", "Al", "Al", "Al", "Al", "Al", "Al", "Al", "Al", "Al", "Al", "Al", "Al", "Al", "Al", "Al", "Al", "Al", "Al", "Al", "Al", "Al", "Al", "Al", "Al", "Al", "Al", "Al", "Al", "Al", "Al", "Al", "Al", "Al", "Al", "Al", "Al", "Al", "Al", "Al"], "cell": [[11.9796, 0.0, 0.0], [0.0, 11.9796, 0.0], [0.0, 0.0, 11.9796]], "positions": [[0.0, 0.0, -0.0], [0.0, 1.9966, 1.9966], [1.9966, 0.0, 1.9966], [1.9966, 1.9966, -0.0], [0.0, 0.0, 3.9932], [0.0, 1.9966, 5.9898], [1.9966, 0.0, 5.9898], [1.9966, 1.9966, 3.9932], [0.0, 0.0, 7.9864], [0.0, 1.9966, 9.983], [1.9966, 0.0, 9.983], [1.9966, 1.9966, 7.9864], [0.0, 3.9932, -0.0], [0.0, 5.9898, 1.9966], [1.9966, 3.9932, 1.9966], [1.9966, 5.9898, -0.0], [0.0, 3.9932, 3.9932], [0.0, 5.9898, 5.9898], [1.9966, 3.9932, 5.9898], [1.9966, 5.9898, 3.9932], [0.0, 3.9932, 7.9864], [0.0, 5.9898, 9.983], [1.9966, 3.9932, 9.983], [1.9966, 5.9898, 7.9864], [0.0, 7.9864, -0.0], [0.0, 9.983, 1.9966], [1.9966, 7.9864, 1.9966], [1.9966, 9.983, -0.0], [0.0, 7.9864, 3.9932], [0.0, 9.983, 5.9898], [1.9966, 7.9864, 5.9898], [1.9966, 9.983, 3.9932], [0.0, 7.9864, 7.9864], [0.0, 9.983, 9.983], [1.9966, 7.9864, 9.983], [1.9966, 9.983, 7.9864], [3.9932, 0.0, -0.0], [3.9932, 1.9966, 1.9966], [5.9898, 0.0, 1.9966], [5.9898, 1.9966, -0.0], [3.9932, 0.0, 3.9932], [3.9932, 1.9966, 5.9898], [5.9898, 0.0, 5.9898], [5.9898, 1.9966, 3.9932], [3.9932, 0.0, 7.9864], [3.9932, 1.9966, 9.983], [5.9898, 0.0, 9.983], [5.9898, 1.9966, 7.9864], [3.9932, 3.9932, -0.0], [3.9932, 5.9898, 1.9966], [5.9898, 3.9932, 1.9966], [5.9898, 5.9898, -0.0], [3.9932, 3.9932, 3.9932], [3.9932, 5.9898, 5.9898], [5.9898, 3.9932, 5.9898], [5.9898, 5.9898, 3.9932], [3.9932, 3.9932, 7.9864], [3.9932, 5.9898, 9.983], [5.9898, 3.9932, 9.983], [5.9898, 5.9898, 7.9864], [3.9932, 7.9864, -0.0], [3.9932, 9.983, 1.9966], [5.9898, 7.9864, 1.9966], [5.9898, 9.983, -0.0], [3.9932, 7.9864, 3.9932], [3.9932, 9.983, 5.9898], [5.9898, 7.9864, 5.9898], [5.9898, 9.983, 3.9932], [3.9932, 7.9864, 7.9864], [3.9932, 9.983, 9.983], [5.9898, 7.9864, 9.983], [5.9898, 9.983, 7.9864], [7.9864, 0.0, -0.0], [7.9864, 1.9966, 1.9966], [9.983, 0.0, 1.9966], [9.983, 1.9966, -0.0], [7.9864, 0.0, 3.9932], [7.9864, 1.9966, 5.9898], [9.983, 0.0, 5.9898], [9.983, 1.9966, 3.9932], [7.9864, 0.0, 7.9864], [7.9864, 1.9966, 9.983], [9.983, 0.0, 9.983], [9.983, 1.9966, 7.9864], [7.9864, 3.9932, -0.0], [7.9864, 5.9898, 1.9966], [9.983, 3.9932, 1.9966], [9.983, 5.9898, -0.0], [7.9864, 3.9932, 3.9932], [7.9864, 5.9898, 5.9898], [9.983, 3.9932, 5.9898], [9.983, 5.9898, 3.9932], [7.9864, 3.9932, 7.9864], [7.9864, 5.9898, 9.983], [9.983, 3.9932, 9.983], [9.983, 5.9898, 7.9864], [7.9864, 7.9864, -0.0], [7.9864, 9.983, 1.9966], [9.983, 7.9864, 1.9966], [9.983, 9.983, -0.0], [7.9864, 7.9864, 3.9932], [7.9864, 9.983, 5.9898], [9.983, 7.9864, 5.9898], [9.983, 9.983, 3.9932], [7.9864, 7.9864, 7.9864], [7.9864, 9.983, 9.983], [9.983, 7.9864, 9.983], [9.983, 9.983, 7.9864]]}}, {"cell": "grain with one I", "site": "in place of one Al, 12 neighbours at 2.96 Å and the next at 3.98", "energy_from_the_grain_eV": 0.0, "k_mesh": [8, 8, 8], "energy_eV": -65348.53468878459, "stress_GPa": [[-1.032, 0.0, -0.0], [0.0, -1.032, -0.0], [-0.0, -0.0, -1.032]], "total_site_moment_bohr_magnetons": 0.0, "start_made_by": "relaxation in the learned potential PET-OMat", "start_angstrom": {"symbols": ["I", "Al", "Al", "Al", "Al", "Al", "Al", "Al", "Al", "Al", "Al", "Al", "Al", "Al", "Al", "Al", "Al", "Al", "Al", "Al", "Al", "Al", "Al", "Al", "Al", "Al", "Al", "Al", "Al", "Al", "Al", "Al", "Al", "Al", "Al", "Al", "Al", "Al", "Al", "Al", "Al", "Al", "Al", "Al", "Al", "Al", "Al", "Al", "Al", "Al", "Al", "Al", "Al", "Al", "Al", "Al", "Al", "Al", "Al", "Al", "Al", "Al", "Al", "Al", "Al", "Al", "Al", "Al", "Al", "Al", "Al", "Al", "Al", "Al", "Al", "Al", "Al", "Al", "Al", "Al", "Al", "Al", "Al", "Al", "Al", "Al", "Al", "Al", "Al", "Al", "Al", "Al", "Al", "Al", "Al", "Al", "Al", "Al", "Al", "Al", "Al", "Al", "Al", "Al", "Al", "Al", "Al", "Al"], "cell": [[11.9796, 0.0, 0.0], [0.0, 11.9796, 0.0], [0.0, 0.0, 11.9796]], "positions": [[0.001141, 0.002503, 0.005775], [0.001141, 2.100866, 2.104138], [2.099504, 0.002503, 2.104138], [2.099504, 2.100866, 0.005775], [0.001141, 0.002503, 3.954213], [0.001141, 1.986244, 5.995575], [1.984882, 0.002503, 5.995575], [2.01735, 2.018711, 4.024173], [0.001141, 0.002503, 8.036937], [0.001141, 2.100866, 9.887012], [2.099504, 0.002503, 9.887012], [2.01735, 2.018711, 7.966977], [0.001141, 3.950941, 0.005775], [0.001141, 5.992303, 1.989516], [2.01735, 4.020901, 2.021983], [1.984882, 5.992303, 0.005775], [0.001141, 4.026282, 4.029554], [0.001141, 5.992303, 5.995575], [2.002427, 4.001788, 5.995575], [2.002427, 5.992303, 4.00506], [0.001141, 4.026282, 7.961596], [0.001141, 5.992303, 10.001634], [2.01735, 4.020901, 9.969167], [2.002427, 5.992303, 7.98609], [0.001141, 8.033665, 0.005775], [0.001141, 9.88374, 2.104138], [2.01735, 7.963705, 2.021983], [2.099504, 9.88374, 0.005775], [0.001141, 7.958324, 4.029554], [0.001141, 9.998362, 5.995575], [2.002427, 7.982819, 5.995575], [2.01735, 9.965895, 4.024173], [0.001141, 7.958324, 7.961596], [0.001141, 9.88374, 9.887012], [2.01735, 7.963705, 9.969167], [2.01735, 9.965895, 7.966977], [3.949579, 0.002503, 0.005775], [4.01954, 2.018711, 2.021983], [5.990941, 0.002503, 1.989516], [5.990941, 1.986244, 0.005775], [4.024921, 0.002503, 4.029554], [4.000426, 2.003789, 5.995575], [5.990941, 0.002503, 5.995575], [5.990941, 2.003789, 4.00506], [4.024921, 0.002503, 7.961596], [4.01954, 2.018711, 9.969167], [5.990941, 0.002503, 10.001634], [5.990941, 2.003789, 7.98609], [4.024921, 4.026282, 0.005775], [4.000426, 5.992303, 2.007061], [5.990941, 4.001788, 2.007061], [5.990941, 5.992303, 0.005775], [4.004443, 4.005804, 4.009076], [3.994977, 5.992303, 5.995575], [5.990941, 3.996339, 5.995575], [5.990941, 5.992303, 3.99961], [4.004443, 4.005804, 7.982074], [4.000426, 5.992303, 9.984089], [5.990941, 4.001788, 9.984089], [5.990941, 5.992303, 7.99154], [4.024921, 7.958324, 0.005775], [4.01954, 9.965895, 2.021983], [5.990941, 7.982819, 2.007061], [5.990941, 9.998362, 0.005775], [4.004443, 7.978802, 4.009076], [4.000426, 9.980817, 5.995575], [5.990941, 7.988268, 5.995575], [5.990941, 9.980817, 4.00506], [4.004443, 7.978802, 7.982074], [4.01954, 9.965895, 9.969167], [5.990941, 7.982819, 9.984089], [5.990941, 9.980817, 7.98609], [8.032304, 0.002503, 0.005775], [7.962343, 2.018711, 2.021983], [9.882379, 0.002503, 2.104138], [9.882379, 2.100866, 0.005775], [7.956962, 0.002503, 4.029554], [7.981457, 2.003789, 5.995575], [9.997, 0.002503, 5.995575], [9.964533, 2.018711, 4.024173], [7.956962, 0.002503, 7.961596], [7.962343, 2.018711, 9.969167], [9.882379, 0.002503, 9.887012], [9.964533, 2.018711, 7.966977], [7.956962, 4.026282, 0.005775], [7.981457, 5.992303, 2.007061], [9.964533, 4.020901, 2.021983], [9.997, 5.992303, 0.005775], [7.97744, 4.005804, 4.009076], [7.986906, 5.992303, 5.995575], [9.979455, 4.001788, 5.995575], [9.979455, 5.992303, 4.00506], [7.97744, 4.005804, 7.982074], [7.981457, 5.992303, 9.984089], [9.964533, 4.020901, 9.969167], [9.979455, 5.992303, 7.98609], [7.956962, 7.958324, 0.005775], [7.962343, 9.965895, 2.021983], [9.964533, 7.963705, 2.021983], [9.882379, 9.88374, 0.005775], [7.97744, 7.978802, 4.009076], [7.981457, 9.980817, 5.995575], [9.979455, 7.982819, 5.995575], [9.964533, 9.965895, 4.024173], [7.97744, 7.978802, 7.982074], [7.962343, 9.965895, 9.969167], [9.964533, 7.963705, 9.969167], [9.964533, 9.965895, 7.966977]]}, "relaxed_by_dft_angstrom": {"symbols": ["I", "Al", "Al", "Al", "Al", "Al", "Al", "Al", "Al", "Al", "Al", "Al", "Al", "Al", "Al", "Al", "Al", "Al", "Al", "Al", "Al", "Al", "Al", "Al", "Al", "Al", "Al", "Al", "Al", "Al", "Al", "Al", "Al", "Al", "Al", "Al", "Al", "Al", "Al", "Al", "Al", "Al", "Al", "Al", "Al", "Al", "Al", "Al", "Al", "Al", "Al", "Al", "Al", "Al", "Al", "Al", "Al", "Al", "Al", "Al", "Al", "Al", "Al", "Al", "Al", "Al", "Al", "Al", "Al", "Al", "Al", "Al", "Al", "Al", "Al", "Al", "Al", "Al", "Al", "Al", "Al", "Al", "Al", "Al", "Al", "Al", "Al", "Al", "Al", "Al", "Al", "Al", "Al", "Al", "Al", "Al", "Al", "Al", "Al", "Al", "Al", "Al", "Al", "Al", "Al", "Al", "Al", "Al"], "cell": [[11.9796, 0.0, 0.0], [0.0, 11.9796, 0.0], [0.0, 0.0, 11.9796]], "positions": [[0.001141, 0.002503, 0.005775], [0.001141, 2.092281, 2.095553], [2.090919, 0.002503, 2.095553], [2.090919, 2.092281, 0.005775], [0.001141, 0.002503, 3.983382], [0.001141, 1.998709, 5.995575], [1.997347, 0.002503, 5.995575], [2.01434, 2.015702, 4.021363], [0.001141, 0.002503, 8.007768], [0.001141, 2.092281, 9.895597], [2.090919, 0.002503, 9.895597], [2.01434, 2.015702, 7.969787], [0.001141, 3.98011, 0.005775], [0.001141, 5.992303, 2.001981], [2.01434, 4.018091, 2.018974], [1.997347, 5.992303, 0.005775], [0.001141, 4.016795, 4.020067], [0.001141, 5.992303, 5.995575], [2.000632, 4.000945, 5.995575], [2.000632, 5.992303, 4.004217], [0.001141, 4.016795, 7.971083], [0.001141, 5.992303, 9.989169], [2.01434, 4.018091, 9.972176], [2.000632, 5.992303, 7.986933], [0.001141, 8.004496, 0.005775], [0.001141, 9.892325, 2.095553], [2.01434, 7.966515, 2.018974], [2.090919, 9.892325, 0.005775], [0.001141, 7.967811, 4.020067], [0.001141, 9.985897, 5.995575], [2.000632, 7.983661, 5.995575], [2.01434, 9.968904, 4.021363], [0.001141, 7.967811, 7.971083], [0.001141, 9.892325, 9.895597], [2.01434, 7.966515, 9.972176], [2.01434, 9.968904, 7.969787], [3.978749, 0.002503, 0.005775], [4.016729, 2.015702, 2.018974], [5.990941, 0.002503, 2.001981], [5.990941, 1.998709, 0.005775], [4.015433, 0.002503, 4.020067], [3.999583, 2.001993, 5.995575], [5.990941, 0.002503, 5.995575], [5.990941, 2.001993, 4.004217], [4.015433, 0.002503, 7.971083], [4.016729, 2.015702, 9.972176], [5.990941, 0.002503, 9.989169], [5.990941, 2.001993, 7.986933], [4.015433, 4.016795, 0.005775], [3.999583, 5.992303, 2.005265], [5.990941, 4.000945, 2.005265], [5.990941, 5.992303, 0.005775], [4.001419, 4.002781, 4.006053], [3.994851, 5.992303, 5.995575], [5.990941, 3.996213, 5.995575], [5.990941, 5.992303, 3.999485], [4.001419, 4.002781, 7.985097], [3.999583, 5.992303, 9.985885], [5.990941, 4.000945, 9.985885], [5.990941, 5.992303, 7.991665], [4.015433, 7.967811, 0.005775], [4.016729, 9.968904, 2.018974], [5.990941, 7.983661, 2.005265], [5.990941, 9.985897, 0.005775], [4.001419, 7.981825, 4.006053], [3.999583, 9.982613, 5.995575], [5.990941, 7.988393, 5.995575], [5.990941, 9.982613, 4.004217], [4.001419, 7.981825, 7.985097], [4.016729, 9.968904, 9.972176], [5.990941, 7.983661, 9.985885], [5.990941, 9.982613, 7.986933], [8.003134, 0.002503, 0.005775], [7.965153, 2.015702, 2.018974], [9.890964, 0.002503, 2.095553], [9.890964, 2.092281, 0.005775], [7.966449, 0.002503, 4.020067], [7.9823, 2.001993, 5.995575], [9.984535, 0.002503, 5.995575], [9.967543, 2.015702, 4.021363], [7.966449, 0.002503, 7.971083], [7.965153, 2.015702, 9.972176], [9.890964, 0.002503, 9.895597], [9.967543, 2.015702, 7.969787], [7.966449, 4.016795, 0.005775], [7.9823, 5.992303, 2.005265], [9.967543, 4.018091, 2.018974], [9.984535, 5.992303, 0.005775], [7.980463, 4.002781, 4.006053], [7.987031, 5.992303, 5.995575], [9.981251, 4.000945, 5.995575], [9.981251, 5.992303, 4.004217], [7.980463, 4.002781, 7.985097], [7.9823, 5.992303, 9.985885], [9.967543, 4.018091, 9.972176], [9.981251, 5.992303, 7.986933], [7.966449, 7.967811, 0.005775], [7.965153, 9.968904, 2.018974], [9.967543, 7.966515, 2.018974], [9.890964, 9.892325, 0.005775], [7.980463, 7.981825, 4.006053], [7.9823, 9.982613, 5.995575], [9.981251, 7.983661, 5.995575], [9.967543, 9.968904, 4.021363], [7.980463, 7.981825, 7.985097], [7.965153, 9.968904, 9.972176], [9.967543, 7.966515, 9.972176], [9.967543, 9.968904, 7.969787]]}}, {"cell": "clean Σ5(210) tilt boundary", "dft_version": "0.2.0", "k_mesh": [6, 6, 3], "energy_eV": -47550.19484533505, "stress_GPa": [[1.1474, -0.0081, -0.0305], [-0.0081, 1.0438, -0.0202], [-0.0305, -0.0202, -0.1638]], "total_site_moment_bohr_magnetons": 0.0, "start_made_by": "relaxation in the learned potential PET-OMat", "start_angstrom": {"symbols": ["Al", "Al", "Al", "Al", "Al", "Al", "Al", "Al", "Al", "Al", "Al", "Al", "Al", "Al", "Al", "Al", "Al", "Al", "Al", "Al", "Al", "Al", "Al", "Al", "Al", "Al", "Al", "Al", "Al", "Al", "Al", "Al", "Al", "Al", "Al", "Al", "Al", "Al", "Al", "Al", "Al", "Al", "Al", "Al", "Al", "Al", "Al", "Al", "Al", "Al", "Al", "Al", "Al", "Al", "Al", "Al", "Al", "Al", "Al", "Al", "Al", "Al", "Al", "Al", "Al", "Al", "Al", "Al", "Al", "Al", "Al", "Al", "Al", "Al", "Al", "Al", "Al", "Al", "Al", "Al", "Al", "Al", "Al", "Al", "Al", "Al", "Al", "Al"], "cell": [[7.9864, 0.0, 0.0], [0.0, 8.929067, 0.0], [1.963323, -0.967316, 20.647925]], "positions": [[3.969121, 7.983656, 16.327994], [3.970422, 5.319845, 17.03033], [1.972177, 7.093885, 17.963649], [1.97211, 4.444408, 18.904418], [3.968736, 6.201106, 19.753597], [9.958331, -0.945847, 20.659217], [2.005004, 1.803582, 0.916911], [4.00163, 3.560279, 1.76609], [4.001562, 0.910802, 2.706859], [2.003317, 2.684842, 3.640178], [2.004619, 0.021032, 4.342514], [1.979569, 6.159783, 15.052795], [3.98274, 8.010216, 13.777139], [1.985715, 0.882248, 13.066823], [1.986866, 7.1207, 12.142896], [3.984285, 0.014464, 11.191094], [7.97837, 6.23461, 10.335254], [1.989455, 7.990224, 9.479414], [3.986874, 0.883988, 8.527612], [3.988024, 7.122439, 7.603685], [1.990999, -0.005528, 6.893369], [3.99417, 1.844905, 5.617713], [5.965721, 3.519122, 16.327994], [5.967022, 0.855312, 17.03033], [3.968777, 2.629352, 17.963649], [3.96871, -0.020125, 18.904418], [5.965336, 1.736572, 19.753597], [3.968531, 3.518686, 20.659217], [4.001604, 6.268115, 0.916911], [5.99823, 8.024813, 1.76609], [5.998162, 5.375336, 2.706859], [3.999917, 7.149376, 3.640178], [4.001219, 4.485565, 4.342514], [3.976169, 1.695249, 15.052795], [5.97934, 3.545683, 13.777139], [3.982315, 5.346782, 13.066823], [3.983466, 2.656167, 12.142896], [5.980885, 4.478997, 11.191094], [1.98857, 1.770077, 10.335254], [3.986055, 3.52569, 9.479414], [5.983474, 5.348521, 8.527612], [5.984624, 2.657906, 7.603685], [3.987599, 4.459005, 6.893369], [5.99077, 6.309438, 5.617713], [7.962321, 7.983656, 16.327994], [7.963622, 5.319845, 17.03033], [5.965377, 7.093885, 17.963649], [5.96531, 4.444408, 18.904418], [7.961936, 6.201106, 19.753597], [5.965131, -0.945847, 20.659217], [5.998204, 1.803582, 0.916911], [7.99483, 3.560279, 1.76609], [7.994762, 0.910802, 2.706859], [5.996517, 2.684842, 3.640178], [5.997819, 0.021032, 4.342514], [5.972769, 6.159783, 15.052795], [7.97594, 8.010216, 13.777139], [5.978915, 0.882248, 13.066823], [5.980066, 7.1207, 12.142896], [7.977485, 0.014464, 11.191094], [3.98517, 6.23461, 10.335254], [5.982655, 7.990224, 9.479414], [7.980074, 0.883988, 8.527612], [7.981224, 7.122439, 7.603685], [5.984199, -0.005528, 6.893369], [7.98737, 1.844905, 5.617713], [1.972521, 3.519122, 16.327994], [1.973822, 0.855312, 17.03033], [7.961977, 2.629352, 17.963649], [7.96191, -0.020125, 18.904418], [1.972136, 1.736572, 19.753597], [7.961731, 3.518686, 20.659217], [7.994804, 6.268115, 0.916911], [2.00503, 8.024813, 1.76609], [2.004962, 5.375336, 2.706859], [7.993117, 7.149376, 3.640178], [7.994419, 4.485565, 4.342514], [7.969369, 1.695249, 15.052795], [1.98614, 3.545683, 13.777139], [7.975515, 5.346782, 13.066823], [7.976666, 2.656167, 12.142896], [1.987685, 4.478997, 11.191094], [5.98177, 1.770077, 10.335254], [7.979255, 3.52569, 9.479414], [1.990274, 5.348521, 8.527612], [1.991424, 2.657906, 7.603685], [7.980799, 4.459005, 6.893369], [1.99757, 6.309438, 5.617713]]}, "relaxed_by_dft_angstrom": {"symbols": ["Al", "Al", "Al", "Al", "Al", "Al", "Al", "Al", "Al", "Al", "Al", "Al", "Al", "Al", "Al", "Al", "Al", "Al", "Al", "Al", "Al", "Al", "Al", "Al", "Al", "Al", "Al", "Al", "Al", "Al", "Al", "Al", "Al", "Al", "Al", "Al", "Al", "Al", "Al", "Al", "Al", "Al", "Al", "Al", "Al", "Al", "Al", "Al", "Al", "Al", "Al", "Al", "Al", "Al", "Al", "Al", "Al", "Al", "Al", "Al", "Al", "Al", "Al", "Al", "Al", "Al", "Al", "Al", "Al", "Al", "Al", "Al", "Al", "Al", "Al", "Al", "Al", "Al", "Al", "Al", "Al", "Al", "Al", "Al", "Al", "Al", "Al", "Al"], "cell": [[7.9864, 0.0, 0.0], [0.0, 8.929067, 0.0], [1.963323, -0.967316, 20.647925]], "positions": [[3.97259, 7.97898, 16.325213], [3.972203, 5.308927, 17.015453], [1.974022, 7.07277, 17.953382], [1.972997, 4.421212, 18.898987], [3.969067, 6.188509, 19.753048], [9.958331, -0.945848, 20.659217], [2.004673, 1.816178, 0.91746], [4.000743, 3.583476, 1.771521], [3.999718, 0.931918, 2.717126], [2.001537, 2.695761, 3.655055], [2.00115, 0.025707, 4.345295], [1.978063, 6.17674, 15.056726], [3.980667, 8.007582, 13.782592], [1.9841, 0.87279, 13.089037], [1.985766, 7.104908, 12.143829], [3.983712, 0.001213, 11.19996], [7.97837, 6.234611, 10.335254], [1.990027, 8.003474, 9.470548], [3.987973, 0.89978, 8.526679], [3.98964, 7.131898, 7.581471], [1.993072, -0.002894, 6.887916], [3.995676, 1.827947, 5.613782], [5.96919, 3.514447, 16.325213], [5.968803, 0.844393, 17.015453], [3.970622, 2.608236, 17.953382], [3.969597, -0.043322, 18.898987], [5.965667, 1.723976, 19.753048], [3.968531, 3.518686, 20.659217], [4.001273, 6.280712, 0.91746], [5.997343, 8.04801, 1.771521], [5.996318, 5.396451, 2.717126], [3.998137, 7.160294, 3.655055], [3.99775, 4.490241, 4.345295], [3.974663, 1.712207, 15.056726], [5.977267, 3.543048, 13.782592], [3.9807, 5.337323, 13.089037], [3.982366, 2.640374, 12.143829], [5.980312, 4.465747, 11.19996], [1.98857, 1.770077, 10.335254], [3.986627, 3.538941, 9.470548], [5.984573, 5.364313, 8.526679], [5.98624, 2.667364, 7.581471], [3.989672, 4.461639, 6.887916], [5.992276, 6.292481, 5.613782], [7.96579, 7.97898, 16.325213], [7.965403, 5.308927, 17.015453], [5.967222, 7.07277, 17.953382], [5.966197, 4.421212, 18.898987], [7.962267, 6.188509, 19.753048], [5.965131, -0.945848, 20.659217], [5.997873, 1.816178, 0.91746], [7.993943, 3.583476, 1.771521], [7.992918, 0.931918, 2.717126], [5.994737, 2.695761, 3.655055], [5.99435, 0.025707, 4.345295], [5.971263, 6.17674, 15.056726], [7.973867, 8.007582, 13.782592], [5.9773, 0.87279, 13.089037], [5.978966, 7.104908, 12.143829], [7.976912, 0.001213, 11.19996], [3.98517, 6.234611, 10.335254], [5.983227, 8.003474, 9.470548], [7.981173, 0.89978, 8.526679], [7.98284, 7.131898, 7.581471], [5.986272, -0.002894, 6.887916], [7.988876, 1.827947, 5.613782], [1.97599, 3.514447, 16.325213], [1.975603, 0.844393, 17.015453], [7.963822, 2.608236, 17.953382], [7.962797, -0.043322, 18.898987], [1.972467, 1.723976, 19.753048], [7.961731, 3.518686, 20.659217], [7.994473, 6.280712, 0.91746], [2.004143, 8.04801, 1.771521], [2.003118, 5.396451, 2.717126], [7.991337, 7.160294, 3.655055], [7.99095, 4.490241, 4.345295], [7.967863, 1.712207, 15.056726], [1.984067, 3.543048, 13.782592], [7.9739, 5.337323, 13.089037], [7.975566, 2.640374, 12.143829], [1.987112, 4.465747, 11.19996], [5.98177, 1.770077, 10.335254], [7.979827, 3.538941, 9.470548], [1.991373, 5.364313, 8.526679], [1.99304, 2.667364, 7.581471], [7.982872, 4.461639, 6.887916], [1.999076, 6.292481, 5.613782]]}}, {"cell": "Σ5(210) tilt boundary with one I", "site": "in place of one Al, 1.3 Å from site 2, 5 neighbours at 2.68–3.06 Å and the next at 3.44", "energy_from_the_grain_eV": -2.247, "k_mesh": [6, 6, 3], "energy_eV": -54536.55350720718, "stress_GPa": [[-0.3722, 0.0022, -0.0218], [0.0022, -0.6171, 0.0883], [-0.0218, 0.0883, -2.1858]], "total_site_moment_bohr_magnetons": 0.0, "start_made_by": "relaxation in the learned potential PET-OMat", "start_angstrom": {"symbols": ["Al", "Al", "Al", "Al", "Al", "Al", "Al", "Al", "Al", "Al", "Al", "Al", "Al", "Al", "Al", "Al", "Al", "Al", "Al", "Al", "Al", "Al", "Al", "Al", "Al", "Al", "Al", "Al", "Al", "Al", "Al", "Al", "Al", "Al", "Al", "Al", "Al", "Al", "Al", "Al", "Al", "Al", "Al", "Al", "Al", "Al", "Al", "Al", "Al", "Al", "Al", "Al", "Al", "Al", "I", "Al", "Al", "Al", "Al", "Al", "Al", "Al", "Al", "Al", "Al", "Al", "Al", "Al", "Al", "Al", "Al", "Al", "Al", "Al", "Al", "Al", "Al", "Al", "Al", "Al", "Al", "Al", "Al", "Al", "Al", "Al", "Al", "Al"], "cell": [[7.9864, 0.0, 0.0], [0.0, 8.929067, 0.0], [1.963323, -0.967316, 20.647925]], "positions": [[3.964767, 8.021198, 16.336151], [3.971591, 5.343707, 16.973271], [1.968187, 7.12316, 17.938723], [1.960536, 4.479866, 18.8573], [3.967259, 6.245849, 19.680091], [9.942721, -0.870619, 20.639229], [2.001694, 1.846194, 0.885722], [3.979409, 3.657106, 1.68053], [4.102262, 0.985837, 2.836098], [2.001917, 2.720115, 3.468411], [1.999345, 0.030158, 4.321746], [1.970469, 6.194879, 15.087125], [4.003192, 7.998603, 13.812247], [1.986501, 0.836619, 13.143666], [1.990516, 7.06858, 12.248622], [4.001456, -0.024665, 11.260157], [7.958616, 6.186751, 10.47626], [1.993622, 7.997407, 9.636423], [4.027035, 0.824632, 8.547656], [3.903623, 7.098036, 7.794934], [1.999383, -0.044912, 6.938427], [3.50094, 2.031542, 5.66747], [5.975311, 3.555519, 16.314452], [5.968287, 0.884212, 16.99097], [3.971334, 2.643705, 17.903559], [3.967758, 0.01053, 18.877933], [5.963576, 1.772434, 19.709423], [3.964992, 3.560516, 20.532794], [4.020509, 6.358359, 0.801282], [5.995778, 8.154395, 1.829989], [5.992736, 5.538454, 2.697137], [3.923844, 7.221581, 3.480889], [3.765659, 4.620803, 4.280641], [3.974027, 1.729748, 15.069076], [5.980639, 3.533016, 13.792992], [3.982931, 5.313548, 13.179053], [3.986619, 2.606597, 12.19051], [5.98405, 4.427604, 11.240836], [1.991016, 1.723523, 10.418052], [4.02366, 3.50884, 9.533427], [5.989903, 5.291231, 8.463601], [5.981958, 2.573366, 7.727587], [3.693081, 4.544304, 6.93237], [5.993213, 4.219596, 5.659009], [7.965393, 8.022706, 16.328243], [7.959549, 5.35599, 16.997579], [5.96622, 7.124312, 17.933], [5.973072, 4.477656, 18.848112], [7.958498, 6.272442, 19.725778], [5.975308, -0.871329, 20.636705], [5.995522, 1.848183, 0.842766], [8.007161, 3.654185, 1.684566], [7.879789, 0.988409, 2.845725], [5.986688, 2.942211, 3.336283], [5.985982, -1.328282, 5.690717], [5.975313, 6.20712, 15.074345], [7.957586, 7.998189, 13.806389], [5.97902, 0.85947, 13.147817], [5.981421, 7.084863, 12.174018], [7.965613, -0.024888, 11.255748], [4.012608, 6.18737, 10.479199], [5.988, 7.953716, 9.438536], [7.94374, 0.826318, 8.537065], [8.077508, 7.098223, 7.794088], [6.005668, 1.328711, 5.330518], [8.502021, 2.033679, 5.663518], [1.961541, 3.557501, 16.339233], [1.969952, 0.885579, 16.997503], [7.956829, 2.655197, 17.939161], [7.960377, 0.012464, 18.860808], [1.969066, 1.77349, 19.710933], [7.958352, 3.579026, 20.61777], [7.968958, 6.358667, 0.804555], [2.000294, 8.146262, 1.659666], [1.999, 5.470083, 2.451344], [8.062101, 7.221833, 3.483457], [8.213748, 4.618003, 4.280632], [7.966154, 1.728324, 15.071012], [1.9855, 3.496173, 13.829867], [7.974891, 5.313201, 13.16981], [7.977131, 2.604602, 12.188473], [1.990399, 4.410075, 11.336421], [5.984634, 1.69415, 10.404856], [7.948373, 3.50611, 9.529482], [1.996021, 5.352808, 8.837274], [1.998645, 2.63346, 7.843492], [8.292651, 4.541877, 6.931714], [1.998281, 6.435311, 5.593221]]}, "relaxed_by_dft_angstrom": {"symbols": ["Al", "Al", "Al", "Al", "Al", "Al", "Al", "Al", "Al", "Al", "Al", "Al", "Al", "Al", "Al", "Al", "Al", "Al", "Al", "Al", "Al", "Al", "Al", "Al", "Al", "Al", "Al", "Al", "Al", "Al", "Al", "Al", "Al", "Al", "Al", "Al", "Al", "Al", "Al", "Al", "Al", "Al", "Al", "Al", "Al", "Al", "Al", "Al", "Al", "Al", "Al", "Al", "Al", "Al", "I", "Al", "Al", "Al", "Al", "Al", "Al", "Al", "Al", "Al", "Al", "Al", "Al", "Al", "Al", "Al", "Al", "Al", "Al", "Al", "Al", "Al", "Al", "Al", "Al", "Al", "Al", "Al", "Al", "Al", "Al", "Al", "Al", "Al"], "cell": [[7.9864, 0.0, 0.0], [0.0, 8.929067, 0.0], [1.963323, -0.967316, 20.647925]], "positions": [[3.963816, 8.023645, 16.342225], [3.969673, 5.347742, 16.992013], [1.966821, 7.122304, 17.939575], [1.959538, 4.489886, 18.862087], [3.968006, 6.258142, 19.692309], [9.947666, -0.874357, 20.630168], [2.000148, 1.851893, 0.877993], [3.979295, 3.654988, 1.671885], [4.082407, 0.981738, 2.768757], [2.002702, 2.750463, 3.447286], [2.006059, 0.050372, 4.319805], [1.974737, 6.180211, 15.079683], [3.988617, 7.987002, 13.818072], [1.988114, 0.843252, 13.11967], [1.991353, 7.071439, 12.23406], [4.002339, -0.022329, 11.264594], [7.96027, 6.193762, 10.47332], [1.992242, 7.998382, 9.621024], [4.015091, 0.834259, 8.570228], [3.902381, 7.102918, 7.81518], [1.99154, -0.031232, 6.940173], [3.493752, 2.062763, 5.655063], [5.9687, 3.557078, 16.320601], [5.968381, 0.88459, 16.991037], [3.970104, 2.652823, 17.91301], [3.967129, 0.017098, 18.88581], [5.958639, 1.786329, 19.692939], [3.967321, 3.571325, 20.555611], [4.011143, 6.347101, 0.807476], [5.995915, 8.143143, 1.804639], [5.996171, 5.496485, 2.66808], [3.919933, 7.216913, 3.456416], [3.792736, 4.615689, 4.279158], [3.976877, 1.721363, 15.070266], [5.983195, 3.520889, 13.802655], [3.986093, 5.312795, 13.166496], [3.985554, 2.610838, 12.217004], [5.981967, 4.441873, 11.251703], [1.991863, 1.731924, 10.418766], [4.009495, 3.497984, 9.555917], [5.985018, 5.266577, 8.516833], [5.984078, 2.558394, 7.768895], [3.738452, 4.540535, 6.95477], [5.989952, 4.161279, 5.649083], [7.964915, 8.016687, 16.321147], [7.963223, 5.352297, 16.995553], [5.967042, 7.126437, 17.933384], [5.97386, 4.488902, 18.855302], [7.957161, 6.274652, 19.727017], [5.969128, -0.873181, 20.631096], [5.997139, 1.857403, 0.803674], [8.010468, 3.65543, 1.671683], [7.907282, 0.980717, 2.77687], [5.993227, 2.901603, 3.307255], [5.990104, -1.330635, 5.674948], [5.979795, 6.19455, 15.080578], [7.973493, 7.987051, 13.803162], [5.980051, 0.85003, 13.156211], [5.981178, 7.087367, 12.193273], [7.964499, -0.021654, 11.258292], [4.009524, 6.193685, 10.47029], [5.984909, 7.971238, 9.473966], [7.956146, 0.834842, 8.570866], [8.068252, 7.101202, 7.816998], [5.995321, 1.328103, 5.344529], [8.494249, 2.062538, 5.650485], [1.967875, 3.54642, 16.334515], [1.969571, 0.882401, 17.001768], [7.957921, 2.660427, 17.927135], [7.960166, 0.014955, 18.854305], [1.973876, 1.786479, 19.693594], [7.957794, 3.587631, 20.609044], [7.97753, 6.347297, 0.808452], [2.000793, 8.138976, 1.673515], [2.001074, 5.470427, 2.48502], [8.070803, 7.21777, 3.460165], [8.192658, 4.614441, 4.277649], [7.969949, 1.713519, 15.070691], [1.987391, 3.499369, 13.82396], [7.977689, 5.309972, 13.161397], [7.979515, 2.611184, 12.210992], [1.992323, 4.422262, 11.311791], [5.98319, 1.713613, 10.447936], [7.960632, 3.49822, 9.553218], [1.992488, 5.350333, 8.799599], [1.992387, 2.64963, 7.848149], [8.239882, 4.541297, 6.951172], [1.998747, 6.429221, 5.60426]]}}, {"cell": "Σ5(210) tilt boundary with one I", "site": "in place of one Al, 0.2 Å from site 2, 12 neighbours at 2.97–3.23 Å and the next at 4.00", "energy_from_the_grain_eV": -1.773, "k_mesh": [6, 6, 3], "energy_eV": -54536.17521443932, "stress_GPa": [[0.3017, -0.0012, -0.0252], [-0.0012, -0.1236, -0.0339], [-0.0252, -0.0339, -1.574]], "total_site_moment_bohr_magnetons": 0.0, "start_made_by": "relaxation in the learned potential PET-OMat", "start_angstrom": {"symbols": ["Al", "Al", "Al", "Al", "Al", "Al", "Al", "Al", "Al", "Al", "Al", "Al", "Al", "Al", "Al", "Al", "Al", "Al", "Al", "Al", "Al", "Al", "Al", "Al", "Al", "Al", "Al", "Al", "Al", "Al", "Al", "Al", "Al", "Al", "Al", "Al", "Al", "Al", "Al", "Al", "Al", "Al", "Al", "I", "Al", "Al", "Al", "Al", "Al", "Al", "Al", "Al", "Al", "Al", "Al", "Al", "Al", "Al", "Al", "Al", "Al", "Al", "Al", "Al", "Al", "Al", "Al", "Al", "Al", "Al", "Al", "Al", "Al", "Al", "Al", "Al", "Al", "Al", "Al", "Al", "Al", "Al", "Al", "Al", "Al", "Al", "Al", "Al"], "cell": [[7.9864, 0.0, 0.0], [0.0, 8.929067, 0.0], [1.963323, -0.967316, 20.647925]], "positions": [[3.96777, 7.973593, 16.328578], [3.971505, 5.298243, 16.983658], [1.971127, 7.067358, 17.93416], [1.969326, 4.418858, 18.867773], [3.968406, 6.189078, 19.702803], [9.940301, -0.948806, 20.631389], [2.00503, 1.808796, 0.864775], [3.999152, 3.569022, 1.720194], [3.991882, 0.934925, 2.689385], [2.001683, 2.622043, 3.588444], [2.00167, -0.010274, 4.340496], [1.972907, 6.18202, 15.079618], [3.996109, 8.018047, 13.803861], [1.985535, 0.865388, 13.137095], [1.98849, 7.110563, 12.211841], [4.007854, 0.002186, 11.234049], [7.976221, 6.231513, 10.437304], [1.992685, 8.020084, 9.567791], [3.980444, 0.912464, 8.566129], [3.914229, 7.122829, 7.746579], [1.990143, -0.026981, 6.906946], [3.972451, 1.855312, 5.621363], [5.972035, 3.507952, 16.327359], [5.965651, 0.836001, 17.001141], [3.969459, 2.594504, 17.923676], [3.968481, -0.05124, 18.876128], [5.967801, 1.71274, 19.720271], [3.967734, 3.500718, 20.575235], [4.008634, 6.276657, 0.833829], [5.997732, 8.042791, 1.818161], [5.995977, 5.373325, 2.625951], [3.927935, 7.141111, 3.502596], [3.843999, 4.454168, 4.311072], [3.975149, 1.715763, 15.070233], [5.978935, 3.542709, 13.803763], [3.982848, 5.337553, 13.151271], [3.98543, 2.634563, 12.186961], [5.981858, 4.459676, 11.258402], [1.990736, 1.764379, 10.407815], [3.983467, 3.533274, 9.534238], [5.985444, 5.352052, 8.62844], [5.986266, 2.804437, 7.60939], [3.84081, 4.434606, 6.93304], [5.989331, 6.3649, 5.625377], [7.962979, 7.979768, 16.334071], [7.961631, 5.306492, 17.003328], [5.965145, 7.067035, 17.932759], [5.968217, 4.417847, 18.863747], [7.961325, 6.193277, 19.734191], [5.981925, -0.949103, 20.630719], [5.99803, 1.8022, 0.911778], [7.995953, 3.569785, 1.720121], [8.000462, 0.936602, 2.689182], [5.993678, 2.821794, 3.641651], [5.994392, 0.244101, 4.332265], [5.973018, 6.18506, 15.067744], [7.963466, 8.015655, 13.807084], [5.980183, 0.87725, 13.114478], [5.981721, 7.113377, 12.165634], [7.957755, 0.000667, 11.235735], [3.991318, 6.232173, 10.436622], [5.984692, 8.006822, 9.431516], [7.990165, 0.913952, 8.569947], [8.059105, 7.122241, 7.751078], [5.988564, 0.231333, 6.912021], [8.010481, 1.855012, 5.620552], [1.966547, 3.509858, 16.335613], [1.97354, 0.83671, 17.000724], [7.96122, 2.595464, 17.938174], [7.962131, -0.046725, 18.88631], [1.968656, 1.712853, 19.720677], [7.961142, 3.503887, 20.611776], [7.986321, 6.277211, 0.835835], [2.003244, 8.061187, 1.691107], [2.002996, 5.357801, 2.551328], [8.063882, 7.142943, 3.505423], [8.140327, 4.454589, 4.310631], [7.964204, 1.71501, 15.071939], [1.985944, 3.533441, 13.815409], [7.974426, 5.336245, 13.148655], [7.977223, 2.633241, 12.186995], [1.989538, 4.458608, 11.29429], [5.983088, 1.766911, 10.355038], [7.986798, 3.533451, 9.535884], [1.992929, 5.332144, 8.700078], [1.994208, 2.604409, 7.660328], [8.132226, 4.433445, 6.934515], [1.995071, 6.33037, 5.621902]]}, "relaxed_by_dft_angstrom": {"symbols": ["Al", "Al", "Al", "Al", "Al", "Al", "Al", "Al", "Al", "Al", "Al", "Al", "Al", "Al", "Al", "Al", "Al", "Al", "Al", "Al", "Al", "Al", "Al", "Al", "Al", "Al", "Al", "Al", "Al", "Al", "Al", "Al", "Al", "Al", "Al", "Al", "Al", "Al", "Al", "Al", "Al", "Al", "Al", "I", "Al", "Al", "Al", "Al", "Al", "Al", "Al", "Al", "Al", "Al", "Al", "Al", "Al", "Al", "Al", "Al", "Al", "Al", "Al", "Al", "Al", "Al", "Al", "Al", "Al", "Al", "Al", "Al", "Al", "Al", "Al", "Al", "Al", "Al", "Al", "Al", "Al", "Al", "Al", "Al", "Al", "Al", "Al", "Al"], "cell": [[7.9864, 0.0, 0.0], [0.0, 8.929067, 0.0], [1.963323, -0.967316, 20.647925]], "positions": [[3.969813, 7.967227, 16.330433], [3.97253, 5.29725, 16.993675], [1.97021, 7.064766, 17.937168], [1.968752, 4.41935, 18.868603], [3.969088, 6.194278, 19.707735], [9.942695, -0.949284, 20.630678], [2.003488, 1.806417, 0.867674], [3.994602, 3.570683, 1.713957], [3.9899, 0.9379, 2.678396], [2.002625, 2.648853, 3.584271], [2.003433, 0.009942, 4.341426], [1.975993, 6.164436, 15.074294], [3.996775, 8.011037, 13.803265], [1.985233, 0.868782, 13.123369], [1.987218, 7.110991, 12.213814], [4.003121, 0.004071, 11.232126], [7.978529, 6.228649, 10.441323], [1.989265, 8.016041, 9.568361], [3.977961, 0.909259, 8.568406], [3.89418, 7.118286, 7.771069], [1.988707, -0.01932, 6.906441], [3.968873, 1.868477, 5.620237], [5.9678, 3.498327, 16.327323], [5.967221, 0.828784, 17.002538], [3.97128, 2.592794, 17.931225], [3.968495, -0.048029, 18.879917], [5.970042, 1.71529, 19.722421], [3.967979, 3.501313, 20.586272], [4.002548, 6.271828, 0.833219], [5.996629, 8.042013, 1.793276], [5.996144, 5.365989, 2.609771], [3.91296, 7.148662, 3.4851], [3.869538, 4.462379, 4.312759], [3.977466, 1.704082, 15.068679], [5.98037, 3.524494, 13.804197], [3.984219, 5.332681, 13.14154], [3.986521, 2.630955, 12.18673], [5.980658, 4.459741, 11.258116], [1.988679, 1.762992, 10.403755], [3.980133, 3.530716, 9.542337], [5.981904, 5.338573, 8.645023], [5.985187, 2.793335, 7.635464], [3.848972, 4.437861, 6.931622], [5.992127, 6.486196, 5.640795], [7.965219, 7.9692, 16.331326], [7.96352, 5.297601, 16.99856], [5.969219, 7.064292, 17.937086], [5.969514, 4.418488, 18.867533], [7.961176, 6.189716, 19.729806], [5.97886, -0.950101, 20.631426], [5.997686, 1.806949, 0.901348], [7.99829, 3.569469, 1.714125], [8.001959, 0.938083, 2.680169], [5.993826, 2.809836, 3.614177], [5.994143, 0.25101, 4.326419], [5.977666, 6.17193, 15.072832], [7.962905, 8.009762, 13.803815], [5.980731, 0.865022, 13.104457], [5.981363, 7.105122, 12.174747], [7.959949, 0.004048, 11.234143], [3.985716, 6.228052, 10.440089], [5.982965, 8.004715, 9.458833], [7.988802, 0.908227, 8.571624], [8.073009, 7.117353, 7.772612], [5.985647, 0.242719, 6.915384], [8.013394, 1.867176, 5.621311], [1.974655, 3.499367, 16.334266], [1.975608, 0.830276, 17.002461], [7.962007, 2.592766, 17.933807], [7.963296, -0.047966, 18.885258], [1.967004, 1.715936, 19.719745], [7.9619, 3.505212, 20.611821], [7.991706, 6.272553, 0.834937], [2.003445, 8.054443, 1.695417], [2.003573, 5.35632, 2.564162], [8.078544, 7.148625, 3.487855], [8.120728, 4.461787, 4.311663], [7.96919, 1.699228, 15.065515], [1.986075, 3.528294, 13.813877], [7.97422, 5.33168, 13.140538], [7.975919, 2.632929, 12.184259], [1.98844, 4.456042, 11.287696], [5.982591, 1.769775, 10.361096], [7.98642, 3.531719, 9.541104], [1.989968, 5.325688, 8.692185], [1.991067, 2.618628, 7.667922], [8.12068, 4.435246, 6.930851], [1.998037, 6.339009, 5.620379]]}}, {"cell": "Σ5(210) tilt boundary with one I", "site": "in place of one Al, 0.6 Å from site 3, 12 neighbours at 2.89–3.49 Å and the next at 3.74", "energy_from_the_grain_eV": -1.524, "k_mesh": [6, 6, 3], "energy_eV": -54535.94535849825, "stress_GPa": [[0.2734, 0.0073, -0.0199], [0.0073, -0.2106, 0.2012], [-0.0199, 0.2012, -1.411]], "total_site_moment_bohr_magnetons": 0.0, "start_made_by": "relaxation in the learned potential PET-OMat", "start_angstrom": {"symbols": ["Al", "Al", "Al", "Al", "Al", "Al", "Al", "Al", "Al", "Al", "Al", "Al", "Al", "Al", "Al", "Al", "Al", "Al", "Al", "Al", "Al", "Al", "Al", "I", "Al", "Al", "Al", "Al", "Al", "Al", "Al", "Al", "Al", "Al", "Al", "Al", "Al", "Al", "Al", "Al", "Al", "Al", "Al", "Al", "Al", "Al", "Al", "Al", "Al", "Al", "Al", "Al", "Al", "Al", "Al", "Al", "Al", "Al", "Al", "Al", "Al", "Al", "Al", "Al", "Al", "Al", "Al", "Al", "Al", "Al", "Al", "Al", "Al", "Al", "Al", "Al", "Al", "Al", "Al", "Al", "Al", "Al", "Al", "Al", "Al", "Al", "Al", "Al"], "cell": [[7.9864, 0.0, 0.0], [0.0, 8.929067, 0.0], [1.963323, -0.967316, 20.647925]], "positions": [[3.777592, 7.798179, 16.345192], [3.872978, 5.243232, 17.100858], [1.974071, 6.980426, 18.161349], [1.974304, 4.340595, 18.976089], [3.999752, 6.128396, 19.83599], [9.959413, -0.972866, 20.739873], [2.000758, 1.776804, 0.974429], [4.000983, 3.547463, 1.819655], [3.999297, 0.895267, 2.744846], [2.004723, 2.667949, 3.692908], [2.004919, 0.000196, 4.37317], [1.974993, 6.090481, 15.019152], [3.95987, 8.081237, 13.795034], [1.985279, 0.902351, 12.900757], [1.986988, 7.141809, 12.134878], [4.000815, 0.034692, 11.162559], [7.97256, 6.28192, 10.317325], [1.990541, 8.039519, 9.463605], [3.989806, 0.938419, 8.512835], [3.989379, 7.165575, 7.57068], [1.992529, 0.024613, 6.90008], [3.994149, 1.822022, 5.629645], [5.962987, 3.780015, 16.333736], [5.976479, 0.843636, 16.436765], [3.940142, 2.602979, 18.052779], [3.953741, -0.097128, 18.931416], [5.966897, 1.677385, 19.829017], [3.965453, 3.489446, 20.747825], [4.001915, 6.250299, 0.988566], [5.987983, 8.021696, 1.818423], [5.996267, 5.371615, 2.77174], [3.997325, 7.133778, 3.703115], [3.996062, 4.461626, 4.3763], [3.754146, 1.836976, 14.813397], [5.978992, 3.573612, 13.788969], [4.00166, 5.409366, 13.067712], [3.987077, 2.715157, 12.083576], [5.98023, 4.524043, 11.204422], [1.989286, 1.823288, 10.268368], [3.994778, 3.584696, 9.44967], [5.984385, 5.402287, 8.528342], [5.986201, 2.69797, 7.569696], [3.992089, 4.494277, 6.902225], [5.989987, 6.289032, 5.641362], [8.161705, 7.793345, 16.345681], [8.058111, 5.238881, 17.101209], [5.966122, 6.930987, 17.952604], [5.967286, 4.325191, 18.960498], [7.933456, 6.128078, 19.83578], [5.965781, -0.972092, 20.653075], [6.00305, 1.777649, 0.975428], [7.995229, 3.55011, 1.836208], [7.992053, 0.901757, 2.770619], [5.990067, 2.668382, 3.693456], [5.987128, -0.000264, 4.373484], [5.969999, 6.312691, 15.049128], [7.996154, 8.077916, 13.793154], [5.97758, 0.925622, 13.031104], [5.978604, 7.171345, 12.150362], [7.960571, 0.033949, 11.162304], [3.991585, 6.282292, 10.318703], [5.983824, 8.033921, 9.451293], [7.979221, 0.937746, 8.513336], [7.982968, 7.164503, 7.568042], [5.985556, 0.024396, 6.899334], [7.986836, 1.823807, 5.6349], [1.971837, 3.440212, 16.295358], [1.975699, 0.826303, 17.070203], [7.996268, 2.602133, 18.060178], [7.980997, -0.098239, 18.933738], [1.974682, 1.681276, 19.844917], [7.967451, 3.490018, 20.750813], [7.994856, 6.256218, 0.972776], [2.014197, 8.020896, 1.818787], [2.002458, 5.370918, 2.770353], [7.990252, 7.138365, 3.700971], [7.989769, 4.464578, 4.373385], [8.19038, 1.830529, 14.805395], [1.982201, 3.654783, 13.696915], [7.952311, 5.409017, 13.064038], [7.971676, 2.715196, 12.080076], [1.988504, 4.524877, 11.152385], [5.981894, 1.819412, 10.311759], [7.973, 3.584923, 9.448731], [1.990723, 5.411, 8.51324], [1.993094, 2.704102, 7.557529], [7.978111, 4.493235, 6.900088], [1.997479, 6.290984, 5.637758]]}, "relaxed_by_dft_angstrom": {"symbols": ["Al", "Al", "Al", "Al", "Al", "Al", "Al", "Al", "Al", "Al", "Al", "Al", "Al", "Al", "Al", "Al", "Al", "Al", "Al", "Al", "Al", "Al", "Al", "I", "Al", "Al", "Al", "Al", "Al", "Al", "Al", "Al", "Al", "Al", "Al", "Al", "Al", "Al", "Al", "Al", "Al", "Al", "Al", "Al", "Al", "Al", "Al", "Al", "Al", "Al", "Al", "Al", "Al", "Al", "Al", "Al", "Al", "Al", "Al", "Al", "Al", "Al", "Al", "Al", "Al", "Al", "Al", "Al", "Al", "Al", "Al", "Al", "Al", "Al", "Al", "Al", "Al", "Al", "Al", "Al", "Al", "Al", "Al", "Al", "Al", "Al", "Al", "Al"], "cell": [[7.9864, 0.0, 0.0], [0.0, 8.929067, 0.0], [1.963323, -0.967316, 20.647925]], "positions": [[3.847302, 7.793998, 16.35928], [3.893692, 5.236553, 17.11912], [1.972839, 6.996011, 18.108853], [1.971623, 4.354975, 18.977166], [3.981101, 6.135283, 19.835873], [9.957196, -0.984831, 20.717788], [2.001804, 1.760102, 0.981863], [3.999847, 3.532853, 1.812168], [4.000017, 0.897382, 2.754153], [2.0022, 2.672224, 3.690951], [2.000676, 0.00508, 4.379742], [1.979129, 6.094326, 15.067052], [3.966177, 8.08069, 13.795159], [1.987024, 0.920322, 12.901741], [1.987979, 7.150912, 12.149188], [3.991949, 0.04094, 11.156824], [7.970869, 6.278772, 10.322295], [1.988862, 8.034323, 9.472408], [3.991452, 0.93719, 8.507612], [3.987696, 7.164561, 7.586272], [1.991758, 0.028926, 6.909191], [3.996254, 1.835373, 5.627519], [5.963091, 3.764387, 16.323238], [5.972445, 0.878249, 16.439084], [3.927189, 2.60498, 18.081017], [3.947078, -0.097886, 18.951049], [5.96458, 1.67663, 19.838577], [3.964587, 3.48716, 20.746539], [4.000177, 6.230147, 0.983759], [5.987997, 8.009637, 1.81643], [5.997463, 5.365496, 2.762206], [3.999378, 7.143611, 3.696803], [4.000028, 4.475469, 4.371119], [3.752467, 1.831396, 14.809636], [5.980419, 3.583021, 13.774771], [3.997074, 5.408766, 13.053479], [3.981535, 2.715796, 12.082324], [5.980221, 4.515583, 11.191385], [1.988031, 1.82235, 10.267305], [3.993999, 3.581057, 9.44873], [5.982232, 5.403837, 8.513248], [5.985046, 2.703916, 7.561147], [3.984964, 4.502156, 6.897449], [5.990411, 6.304604, 5.643444], [8.09079, 7.794901, 16.360616], [8.039742, 5.235233, 17.113697], [5.965456, 6.936197, 17.976106], [5.96518, 4.348124, 18.966138], [7.949251, 6.134486, 19.83244], [5.965163, -0.994561, 20.673239], [5.999951, 1.761373, 0.981305], [7.992494, 3.541849, 1.825206], [7.99455, 0.896719, 2.756574], [5.996236, 2.674016, 3.68906], [5.998975, 0.005558, 4.370939], [5.974451, 6.254271, 15.030142], [7.993544, 8.079202, 13.796907], [5.982184, 0.931052, 12.976439], [5.980299, 7.172781, 12.138556], [7.969832, 0.040709, 11.160021], [3.992367, 6.278496, 10.316656], [5.982656, 8.03565, 9.457441], [7.9739, 0.93852, 8.509189], [7.980178, 7.166964, 7.586689], [5.98305, 0.030388, 6.897226], [7.985699, 1.837274, 5.632539], [1.975645, 3.441536, 16.322406], [1.976405, 0.800005, 17.037439], [8.004327, 2.606908, 18.075459], [7.985079, -0.09733, 18.949834], [1.970751, 1.6738, 19.840666], [7.962991, 3.486448, 20.743486], [7.993419, 6.247608, 0.963053], [2.012471, 8.010813, 1.821553], [2.002782, 5.36601, 2.765096], [7.991316, 7.138606, 3.686401], [7.992805, 4.467427, 4.371347], [8.199177, 1.825323, 14.805377], [1.985472, 3.658085, 13.722736], [7.960681, 5.409492, 13.053767], [7.980979, 2.717667, 12.080154], [1.989344, 4.524427, 11.157286], [5.982172, 1.815722, 10.297658], [7.969919, 3.583733, 9.450903], [1.990095, 5.407089, 8.518956], [1.99028, 2.704574, 7.567758], [7.9827, 4.506306, 6.898785], [1.997892, 6.305497, 5.64522]]}}, {"cell": "clean Σ9(221) tilt boundary", "dft_version": "0.2.0", "k_mesh": [6, 6, 2], "energy_eV": -51873.95274300951, "stress_GPa": [[0.6653, -0.0, -0.0], [-0.0, 0.4298, -0.0756], [-0.0, -0.0756, -0.1205]], "total_site_moment_bohr_magnetons": 0.0, "start_made_by": "relaxation in the learned potential PET-OMat", "start_angstrom": {"symbols": ["Al", "Al", "Al", "Al", "Al", "Al", "Al", "Al", "Al", "Al", "Al", "Al", "Al", "Al", "Al", "Al", "Al", "Al", "Al", "Al", "Al", "Al", "Al", "Al", "Al", "Al", "Al", "Al", "Al", "Al", "Al", "Al", "Al", "Al", "Al", "Al", "Al", "Al", "Al", "Al", "Al", "Al", "Al", "Al", "Al", "Al", "Al", "Al", "Al", "Al", "Al", "Al", "Al", "Al", "Al", "Al", "Al", "Al", "Al", "Al", "Al", "Al", "Al", "Al", "Al", "Al", "Al", "Al", "Al", "Al", "Al", "Al", "Al", "Al", "Al", "Al", "Al", "Al", "Al", "Al", "Al", "Al", "Al", "Al", "Al", "Al", "Al", "Al", "Al", "Al", "Al", "Al", "Al", "Al", "Al", "Al"], "cell": [[8.470856, 0.0, 0.0], [0.0, 8.470856, 0.0], [-0.0, -1.976533, 22.169873]], "positions": [[0.696981, 6.234235, 17.330133], [2.10879, 0.186205, 16.924385], [0.696981, 1.96728, 18.621892], [2.10879, 4.391044, 18.980704], [0.696981, -1.683618, 19.920353], [2.10879, 0.587889, 20.543976], [0.696981, 2.988031, 21.191383], [2.10879, 5.304702, 21.759375], [0.696981, 1.185464, 0.437215], [2.10879, 3.502134, 1.005208], [0.696981, 5.902277, 1.652615], [2.10879, 8.173784, 2.276238], [0.696981, 2.099122, 3.215887], [2.10879, 4.522885, 3.574698], [0.696981, 6.30396, 5.272205], [2.10879, 0.255931, 4.866457], [0.696981, 2.575184, 16.034259], [2.10879, 4.859469, 15.412936], [0.696981, -1.197228, 14.764753], [2.10879, 1.113983, 14.130154], [0.696981, 3.473735, 13.374828], [2.10879, 5.840253, 12.779496], [0.696981, -0.286709, 12.099228], [2.10879, 2.048191, 11.437266], [0.696981, 4.441974, 10.759324], [2.10879, 6.776875, 10.097363], [0.696981, 0.649913, 9.417095], [2.10879, 3.016431, 8.821762], [0.696981, 5.376183, 8.066436], [2.10879, 7.687393, 7.431838], [0.696981, 1.630697, 6.783655], [2.10879, 3.914982, 6.162332], [3.5206, 6.234235, 17.330133], [4.932409, 0.186205, 16.924385], [3.5206, 1.96728, 18.621892], [4.932409, 4.391044, 18.980704], [3.5206, -1.683618, 19.920353], [4.932409, 0.587889, 20.543976], [3.5206, 2.988031, 21.191383], [4.932409, 5.304702, 21.759375], [3.5206, 1.185464, 0.437215], [4.932409, 3.502134, 1.005208], [3.5206, 5.902277, 1.652615], [4.932409, 8.173784, 2.276238], [3.5206, 2.099122, 3.215887], [4.932409, 4.522885, 3.574698], [3.5206, 6.30396, 5.272205], [4.932409, 0.255931, 4.866457], [3.5206, 2.575184, 16.034259], [4.932409, 4.859469, 15.412936], [3.5206, -1.197228, 14.764753], [4.932409, 1.113983, 14.130154], [3.5206, 3.473735, 13.374828], [4.932409, 5.840253, 12.779496], [3.5206, -0.286709, 12.099228], [4.932409, 2.048191, 11.437266], [3.5206, 4.441974, 10.759324], [4.932409, 6.776875, 10.097363], [3.5206, 0.649913, 9.417095], [4.932409, 3.016431, 8.821762], [3.5206, 5.376183, 8.066436], [4.932409, 7.687393, 7.431838], [3.5206, 1.630697, 6.783655], [4.932409, 3.914982, 6.162332], [6.344218, 6.234235, 17.330133], [7.756028, 0.186205, 16.924385], [6.344218, 1.96728, 18.621892], [7.756028, 4.391044, 18.980704], [6.344218, -1.683618, 19.920353], [7.756028, 0.587889, 20.543976], [6.344218, 2.988031, 21.191383], [7.756028, 5.304702, 21.759375], [6.344218, 1.185464, 0.437215], [7.756028, 3.502134, 1.005208], [6.344218, 5.902277, 1.652615], [7.756028, 8.173784, 2.276238], [6.344218, 2.099122, 3.215887], [7.756028, 4.522885, 3.574698], [6.344218, 6.30396, 5.272205], [7.756028, 0.255931, 4.866457], [6.344218, 2.575184, 16.034259], [7.756028, 4.859469, 15.412936], [6.344218, -1.197228, 14.764753], [7.756028, 1.113983, 14.130154], [6.344218, 3.473735, 13.374828], [7.756028, 5.840253, 12.779496], [6.344218, -0.286709, 12.099228], [7.756028, 2.048191, 11.437266], [6.344218, 4.441974, 10.759324], [7.756028, 6.776875, 10.097363], [6.344218, 0.649913, 9.417095], [7.756028, 3.016431, 8.821762], [6.344218, 5.376183, 8.066436], [7.756028, 7.687393, 7.431838], [6.344218, 1.630697, 6.783655], [7.756028, 3.914982, 6.162332]]}, "relaxed_by_dft_angstrom": {"symbols": ["Al", "Al", "Al", "Al", "Al", "Al", "Al", "Al", "Al", "Al", "Al", "Al", "Al", "Al", "Al", "Al", "Al", "Al", "Al", "Al", "Al", "Al", "Al", "Al", "Al", "Al", "Al", "Al", "Al", "Al", "Al", "Al", "Al", "Al", "Al", "Al", "Al", "Al", "Al", "Al", "Al", "Al", "Al", "Al", "Al", "Al", "Al", "Al", "Al", "Al", "Al", "Al", "Al", "Al", "Al", "Al", "Al", "Al", "Al", "Al", "Al", "Al", "Al", "Al", "Al", "Al", "Al", "Al", "Al", "Al", "Al", "Al", "Al", "Al", "Al", "Al", "Al", "Al", "Al", "Al", "Al", "Al", "Al", "Al", "Al", "Al", "Al", "Al", "Al", "Al", "Al", "Al", "Al", "Al", "Al", "Al"], "cell": [[8.470856, 0.0, 0.0], [0.0, 8.470856, 0.0], [0.0, -1.976533, 22.169873]], "positions": [[0.696981, 6.229001, 17.336479], [2.10879, 0.177222, 16.872557], [0.696981, 1.940327, 18.605692], [2.10879, 4.371226, 19.00581], [0.696981, -1.684727, 19.921226], [2.10879, 0.599334, 20.554629], [0.696981, 2.985345, 21.175423], [2.10879, 5.308832, 21.767718], [0.696981, 1.181334, 0.428872], [2.10879, 3.50482, 1.021167], [0.696981, 5.890831, 1.641961], [2.10879, 8.174893, 2.275364], [0.696981, 2.118939, 3.190781], [2.10879, 4.549839, 3.590899], [0.696981, 6.312944, 5.324033], [2.10879, 0.261165, 4.860111], [0.696981, 2.576846, 16.02574], [2.10879, 4.871409, 15.406802], [0.696981, -1.206397, 14.759712], [2.10879, 1.113511, 14.11714], [0.696981, 3.477314, 13.383515], [2.10879, 5.834682, 12.773413], [0.696981, -0.284554, 12.097152], [2.10879, 2.055143, 11.438552], [0.696981, 4.435023, 10.758039], [2.10879, 6.774719, 10.099438], [0.696981, 0.655483, 9.423177], [2.10879, 3.012851, 8.813076], [0.696981, 5.376655, 8.079451], [2.10879, 7.696562, 7.436878], [0.696981, 1.618757, 6.789789], [2.10879, 3.913319, 6.170851], [3.5206, 6.229001, 17.336479], [4.932409, 0.177222, 16.872557], [3.5206, 1.940327, 18.605692], [4.932409, 4.371226, 19.00581], [3.5206, -1.684727, 19.921226], [4.932409, 0.599334, 20.554629], [3.5206, 2.985345, 21.175423], [4.932409, 5.308832, 21.767718], [3.5206, 1.181334, 0.428872], [4.932409, 3.50482, 1.021167], [3.5206, 5.890831, 1.641961], [4.932409, 8.174893, 2.275364], [3.5206, 2.118939, 3.190781], [4.932409, 4.549839, 3.590899], [3.5206, 6.312944, 5.324033], [4.932409, 0.261165, 4.860111], [3.5206, 2.576846, 16.02574], [4.932409, 4.871409, 15.406802], [3.5206, -1.206397, 14.759712], [4.932409, 1.113511, 14.11714], [3.5206, 3.477314, 13.383515], [4.932409, 5.834682, 12.773413], [3.5206, -0.284554, 12.097152], [4.932409, 2.055143, 11.438552], [3.5206, 4.435023, 10.758039], [4.932409, 6.774719, 10.099438], [3.5206, 0.655483, 9.423177], [4.932409, 3.012851, 8.813076], [3.5206, 5.376655, 8.079451], [4.932409, 7.696562, 7.436878], [3.5206, 1.618757, 6.789789], [4.932409, 3.913319, 6.170851], [6.344218, 6.229001, 17.336479], [7.756028, 0.177222, 16.872557], [6.344218, 1.940327, 18.605692], [7.756028, 4.371226, 19.00581], [6.344218, -1.684727, 19.921226], [7.756028, 0.599334, 20.554629], [6.344218, 2.985345, 21.175423], [7.756028, 5.308832, 21.767718], [6.344218, 1.181334, 0.428872], [7.756028, 3.50482, 1.021167], [6.344218, 5.890831, 1.641961], [7.756028, 8.174893, 2.275364], [6.344218, 2.118939, 3.190781], [7.756028, 4.549839, 3.590899], [6.344218, 6.312944, 5.324033], [7.756028, 0.261165, 4.860111], [6.344218, 2.576846, 16.02574], [7.756028, 4.871409, 15.406802], [6.344218, -1.206397, 14.759712], [7.756028, 1.113511, 14.11714], [6.344218, 3.477314, 13.383515], [7.756028, 5.834682, 12.773413], [6.344218, -0.284554, 12.097152], [7.756028, 2.055143, 11.438552], [6.344218, 4.435023, 10.758039], [7.756028, 6.774719, 10.099438], [6.344218, 0.655483, 9.423177], [7.756028, 3.012851, 8.813076], [6.344218, 5.376655, 8.079451], [7.756028, 7.696562, 7.436878], [6.344218, 1.618757, 6.789789], [7.756028, 3.913319, 6.170851]]}}, {"cell": "Σ9(221) tilt boundary with one I", "site": "in place of one Al, 1.4 Å from site 4, with like sites only 2.82 Å apart, 5 neighbours at 2.74–3.12 Å and the next at 3.32", "energy_from_the_grain_eV": -1.884, "k_mesh": [6, 6, 2], "energy_eV": -58859.94109972781, "stress_GPa": [[-0.3044, -0.0071, -0.1346], [-0.0071, -1.0417, 0.2675], [-0.1346, 0.2675, -2.1546]], "total_site_moment_bohr_magnetons": 0.0, "start_made_by": "relaxation in the learned potential PET-OMat", "start_angstrom": {"symbols": ["Al", "Al", "Al", "Al", "Al", "Al", "Al", "Al", "Al", "Al", "Al", "Al", "Al", "Al", "Al", "Al", "Al", "Al", "Al", "Al", "Al", "Al", "Al", "Al", "Al", "Al", "Al", "Al", "Al", "Al", "Al", "Al", "Al", "Al", "Al", "Al", "Al", "Al", "Al", "Al", "Al", "Al", "Al", "Al", "Al", "Al", "Al", "Al", "Al", "Al", "Al", "Al", "Al", "Al", "Al", "Al", "Al", "Al", "Al", "Al", "Al", "Al", "Al", "Al", "Al", "Al", "Al", "I", "Al", "Al", "Al", "Al", "Al", "Al", "Al", "Al", "Al", "Al", "Al", "Al", "Al", "Al", "Al", "Al", "Al", "Al", "Al", "Al", "Al", "Al", "Al", "Al", "Al", "Al", "Al", "Al"], "cell": [[8.470856, 0.0, 0.0], [0.0, 8.470856, 0.0], [0.0, -1.976533, 22.169873]], "positions": [[0.607989, 6.530426, 17.307336], [2.128264, 0.284104, 16.618972], [0.718913, 1.472781, 18.626518], [1.421633, 4.113433, 18.366303], [0.81394, -1.845283, 19.952072], [2.170832, 0.456204, 20.748458], [0.798002, 2.882968, 21.110272], [2.208053, 5.172093, 21.768092], [0.798406, 1.007927, 0.559489], [2.1738, 3.386025, 1.135205], [0.786705, 5.757515, 1.639175], [2.20218, 7.993319, 2.39358], [0.768676, 2.070608, 3.251215], [2.180318, 4.537623, 3.646629], [0.736965, 6.359385, 5.327319], [2.145544, 0.296434, 4.90877], [0.684258, 2.718984, 16.054614], [2.055857, 5.041417, 15.444697], [0.704541, -1.115647, 14.626019], [2.113747, 1.285656, 14.082372], [0.693753, 3.615113, 13.411387], [2.106291, 5.923955, 12.720567], [0.708341, -0.169965, 12.038295], [2.11028, 2.181025, 11.429401], [0.701945, 4.525771, 10.748539], [2.115699, 6.862169, 10.084552], [0.711168, 0.745615, 9.405729], [2.122583, 3.093072, 8.815847], [0.714256, 5.457126, 8.092529], [2.127501, 7.762401, 7.442887], [0.720007, 1.691909, 6.799851], [2.125218, 3.986, 6.213302], [3.475435, 6.414425, 17.359302], [4.846433, 0.379477, 16.494272], [3.583721, 1.514669, 18.68564], [3.955297, 4.233917, 19.090586], [3.650051, -1.701685, 19.998833], [4.995263, 0.500285, 20.861121], [3.607157, 2.787827, 21.277827], [5.023862, 5.16133, 21.763507], [3.591938, 1.006221, 0.561627], [5.000711, 3.364522, 1.225146], [3.616025, 5.778067, 1.661934], [5.023414, 8.016928, 2.376256], [3.571892, 2.074314, 3.251632], [4.989249, 4.522601, 3.680331], [3.555034, 6.357352, 5.324745], [4.967704, 0.296196, 4.903146], [3.502937, 2.826889, 16.229122], [4.923745, 5.052174, 15.433371], [3.495072, -1.124344, 14.652039], [4.894868, 1.262329, 13.97045], [3.510731, 3.612068, 13.445903], [4.919377, 5.923812, 12.731574], [3.508923, -0.174404, 12.0438], [4.922073, 2.178426, 11.392888], [3.52227, 4.521813, 10.754612], [4.933638, 6.866981, 10.087885], [3.526984, 0.744045, 9.404494], [4.943178, 3.09617, 8.811821], [3.533593, 5.457532, 8.094197], [4.950019, 7.762887, 7.443736], [3.543518, 1.690928, 6.796849], [4.949588, 3.9875, 6.227804], [6.28756, 6.672216, 17.318254], [7.812811, 0.374077, 16.450128], [6.391017, 0.811316, 18.640262], [6.658152, 3.796663, 18.629107], [6.472648, -1.699641, 20.015074], [7.900809, 0.490983, 20.828015], [6.455238, 2.786034, 21.394078], [7.836158, 5.188791, 21.823504], [6.433854, 1.030532, 0.57554], [7.854693, 3.371106, 1.204407], [6.430526, 5.769112, 1.744668], [7.86181, 8.002763, 2.381891], [6.412598, 2.069348, 3.261744], [7.846703, 4.526697, 3.676278], [6.381594, 6.361813, 5.31014], [7.794856, 0.296786, 4.906622], [6.311543, 2.673674, 15.901428], [7.707948, 5.048867, 15.40163], [6.324817, -1.085958, 14.623466], [7.763034, 1.262245, 13.943557], [6.331486, 3.603374, 13.340867], [7.750223, 5.927595, 12.723654], [6.33975, -0.178703, 12.028681], [7.760973, 2.180291, 11.385104], [6.345201, 4.537077, 10.732748], [7.766044, 6.867999, 10.085258], [6.353051, 0.745664, 9.404881], [7.770123, 3.097613, 8.809406], [6.359213, 5.463626, 8.089548], [7.775038, 7.763353, 7.445253], [6.366471, 1.688092, 6.800119], [7.769595, 3.987233, 6.223284]]}, "relaxed_by_dft_angstrom": {"symbols": ["Al", "Al", "Al", "Al", "Al", "Al", "Al", "Al", "Al", "Al", "Al", "Al", "Al", "Al", "Al", "Al", "Al", "Al", "Al", "Al", "Al", "Al", "Al", "Al", "Al", "Al", "Al", "Al", "Al", "Al", "Al", "Al", "Al", "Al", "Al", "Al", "Al", "Al", "Al", "Al", "Al", "Al", "Al", "Al", "Al", "Al", "Al", "Al", "Al", "Al", "Al", "Al", "Al", "Al", "Al", "Al", "Al", "Al", "Al", "Al", "Al", "Al", "Al", "Al", "Al", "Al", "Al", "I", "Al", "Al", "Al", "Al", "Al", "Al", "Al", "Al", "Al", "Al", "Al", "Al", "Al", "Al", "Al", "Al", "Al", "Al", "Al", "Al", "Al", "Al", "Al", "Al", "Al", "Al", "Al", "Al"], "cell": [[8.470856, 0.0, 0.0], [0.0, 8.470856, 0.0], [0.0, -1.976533, 22.169873]], "positions": [[0.621455, 6.468332, 17.300168], [2.112095, 0.248478, 16.685285], [0.717792, 1.54607, 18.625077], [1.682776, 4.055169, 18.119061], [0.822989, -1.838505, 19.951366], [2.164664, 0.489283, 20.73839], [0.811106, 2.913651, 21.14012], [2.228485, 5.196829, 21.783045], [0.797752, 1.038023, 0.552168], [2.170238, 3.395593, 1.144949], [0.795167, 5.785778, 1.657029], [2.20298, 8.033847, 2.380491], [0.766857, 2.060834, 3.268241], [2.17865, 4.520264, 3.650202], [0.729696, 6.348061, 5.33167], [2.138192, 0.280835, 4.910398], [0.663701, 2.673326, 16.005531], [2.070483, 5.004777, 15.398061], [0.701354, -1.12474, 14.638927], [2.103248, 1.251113, 14.07908], [0.687779, 3.600425, 13.379713], [2.102939, 5.925256, 12.713615], [0.697825, -0.182873, 12.039248], [2.104465, 2.162428, 11.426218], [0.693891, 4.51966, 10.742225], [2.109245, 6.852652, 10.078947], [0.704834, 0.737101, 9.406124], [2.113989, 3.085641, 8.812926], [0.70714, 5.447592, 8.0852], [2.122203, 7.754361, 7.442585], [0.71152, 1.683298, 6.794086], [2.115409, 3.97789, 6.214586], [3.479849, 6.367951, 17.350187], [4.832421, 0.352241, 16.567713], [3.539013, 1.634444, 18.692378], [3.997344, 4.333013, 19.273304], [3.645706, -1.630607, 20.005323], [4.997756, 0.527729, 20.843361], [3.610339, 2.798673, 21.362464], [5.027254, 5.211195, 21.819731], [3.59832, 1.049165, 0.572391], [5.00971, 3.386852, 1.21981], [3.617201, 5.813719, 1.715815], [5.035536, 8.05586, 2.383559], [3.576825, 2.067982, 3.280528], [4.997305, 4.514334, 3.679625], [3.550052, 6.348304, 5.321114], [4.96315, 0.283172, 4.913922], [3.495777, 2.741997, 16.110838], [4.919226, 5.020445, 15.402282], [3.495229, -1.132613, 14.65951], [4.897597, 1.242243, 13.986459], [3.506231, 3.598498, 13.401396], [4.921245, 5.922164, 12.728492], [3.508118, -0.187644, 12.046131], [4.920458, 2.159987, 11.392862], [3.52011, 4.517167, 10.747416], [4.928834, 6.856955, 10.079873], [3.518671, 0.735746, 9.407553], [4.935514, 3.090351, 8.811697], [3.525651, 5.448642, 8.087562], [4.941499, 7.753941, 7.445857], [3.533471, 1.681768, 6.795516], [4.93917, 3.974639, 6.222789], [6.294311, 6.651247, 17.305543], [7.804719, 0.348192, 16.523996], [6.371136, 0.863522, 18.651706], [6.59375, 3.81705, 18.574209], [6.472599, -1.670214, 20.020275], [7.901102, 0.510634, 20.800929], [6.461872, 2.825538, 21.401594], [7.853805, 5.210759, 21.829114], [6.44101, 1.066754, 0.57459], [7.85661, 3.397817, 1.182839], [6.433005, 5.799435, 1.756747], [7.867882, 8.03193, 2.373984], [6.418645, 2.064044, 3.286256], [7.851116, 4.521098, 3.664765], [6.37596, 6.355989, 5.31801], [7.786766, 0.280651, 4.910674], [6.306518, 2.642434, 15.913002], [7.722305, 5.018894, 15.377699], [6.322676, -1.094029, 14.63499], [7.749478, 1.239598, 13.959519], [6.329618, 3.590479, 13.333704], [7.74547, 5.927109, 12.722746], [6.335606, -0.191937, 12.028267], [7.753105, 2.162105, 11.38075], [6.341277, 4.530272, 10.733058], [7.759098, 6.859649, 10.077912], [6.346304, 0.73746, 9.405999], [7.763075, 3.092498, 8.805487], [6.352816, 5.453201, 8.080431], [7.770165, 7.756694, 7.44665], [6.358983, 1.68031, 6.796361], [7.758618, 3.974106, 6.211039]]}}, {"cell": "Σ9(221) tilt boundary with one I", "site": "interstitial, with like sites only 2.79 Å apart, 6 neighbours at 2.91–3.08 Å and the next at 3.52", "energy_from_the_grain_eV": -1.791, "k_mesh": [6, 6, 2], "energy_eV": -59399.99857804623, "stress_GPa": [[-0.7417, -0.005, -0.0087], [-0.005, -1.7945, 0.0495], [-0.0087, 0.0495, -3.2327]], "total_site_moment_bohr_magnetons": 0.0, "start_made_by": "relaxation in the learned potential PET-OMat", "start_angstrom": {"symbols": ["Al", "Al", "Al", "Al", "Al", "Al", "Al", "Al", "Al", "Al", "Al", "Al", "Al", "Al", "Al", "Al", "Al", "Al", "Al", "Al", "Al", "Al", "Al", "Al", "Al", "Al", "Al", "Al", "Al", "Al", "Al", "Al", "Al", "Al", "Al", "Al", "Al", "Al", "Al", "Al", "Al", "Al", "Al", "Al", "Al", "Al", "Al", "Al", "Al", "Al", "Al", "Al", "Al", "Al", "Al", "Al", "Al", "Al", "Al", "Al", "Al", "Al", "Al", "Al", "Al", "Al", "Al", "Al", "Al", "Al", "Al", "Al", "Al", "Al", "Al", "Al", "Al", "Al", "Al", "Al", "Al", "Al", "Al", "Al", "Al", "Al", "Al", "Al", "Al", "Al", "Al", "Al", "Al", "Al", "Al", "Al", "I"], "cell": [[8.470856, 0.0, 0.0], [0.0, 8.470856, 0.0], [0.0, -1.976533, 22.169873]], "positions": [[0.711226, 6.213125, 17.256632], [1.978088, 0.169584, 16.459275], [0.723714, 1.637311, 18.549923], [0.801088, 4.605603, 19.5277], [0.731367, -1.228659, 19.810001], [2.14031, 0.872106, 20.791944], [0.713779, 3.037479, 21.534531], [2.110182, 5.490733, 21.802093], [0.711112, 1.334662, 0.429751], [2.117989, 3.57862, 1.340759], [0.696097, 6.172867, 1.773946], [2.108006, 8.470474, 2.308227], [0.698337, 2.327811, 3.625017], [2.102309, 4.804945, 3.686468], [0.699273, 6.287449, 5.50788], [2.112629, 0.156793, 4.899159], [0.738006, 2.481764, 15.836258], [2.134127, 4.847902, 15.324532], [0.674334, -1.311467, 14.592455], [2.106677, 1.043064, 13.888878], [0.696807, 3.420624, 13.288663], [2.104702, 5.745829, 12.672167], [0.690807, -0.360611, 11.984153], [2.104726, 1.997918, 11.327], [0.69635, 4.345297, 10.676074], [2.104814, 6.680578, 10.042446], [0.694096, 0.59311, 9.385138], [2.108223, 2.936132, 8.734919], [0.696368, 5.267503, 8.04814], [2.11053, 7.638854, 7.479598], [0.696902, 1.531939, 6.76221], [2.111293, 3.787069, 6.105364], [3.509266, 6.544422, 17.317039], [5.047163, 0.167387, 16.455967], [3.519565, 0.886765, 18.491404], [6.209189, 4.61286, 19.526949], [3.542356, -1.462389, 20.003137], [4.918929, 0.868784, 20.78877], [3.529037, 3.097699, 21.532924], [4.945204, 5.489129, 21.813365], [3.530662, 1.359266, 0.494047], [4.942428, 3.579725, 1.337561], [3.52791, 6.148602, 1.825288], [4.953038, 8.470344, 2.31038], [3.523479, 2.314244, 3.589141], [4.950498, 4.805663, 3.685393], [3.52355, 6.289916, 5.497133], [4.930341, 0.157069, 4.900408], [3.513891, 2.460194, 15.850029], [4.893572, 4.845222, 15.323504], [3.514956, -1.274387, 14.607619], [4.923323, 1.042038, 13.886975], [3.515619, 3.40898, 13.271941], [4.926472, 5.74575, 12.672261], [3.516369, -0.378414, 11.978601], [4.93006, 1.998191, 11.32604], [3.517524, 4.354121, 10.677344], [4.931829, 6.680581, 10.042279], [3.519669, 0.591044, 9.384585], [4.932168, 2.936337, 8.734095], [3.520459, 5.271542, 8.045343], [4.934382, 7.638881, 7.479876], [3.520841, 1.531202, 6.769957], [4.930249, 3.786935, 6.104489], [6.307199, 6.212755, 17.254326], [7.748178, 0.047616, 16.702802], [6.320491, 1.626006, 18.551527], [7.743404, 3.766408, 17.641351], [6.355295, -1.223205, 19.803543], [7.767885, 0.87524, 20.770431], [6.345342, 3.036766, 21.527122], [7.760814, 5.541338, 21.734131], [6.349144, 1.33535, 0.428426], [7.765054, 3.544317, 1.332189], [6.361861, 6.169982, 1.771382], [7.76507, 8.49835, 2.303955], [6.348023, 2.328256, 3.62653], [7.761805, 4.813917, 3.670643], [6.347598, 6.287386, 5.508475], [7.756967, 0.149503, 4.894091], [6.289857, 2.47744, 15.833825], [7.74934, 4.861227, 15.192268], [6.355959, -1.311183, 14.592163], [7.751253, 1.03224, 13.987441], [6.334588, 3.420217, 13.287539], [7.75126, 5.760525, 12.611415], [6.342231, -0.360534, 11.983984], [7.753001, 1.995407, 11.363775], [6.339271, 4.345793, 10.67537], [7.75409, 6.685363, 10.028917], [6.345521, 0.593397, 9.384814], [7.755647, 2.930741, 8.740027], [6.344625, 5.267344, 8.048101], [7.757841, 7.642828, 7.473063], [6.345624, 1.532121, 6.762246], [7.75644, 3.788579, 6.102222], [3.511966, 3.824531, 18.578477]]}, "relaxed_by_dft_angstrom": {"symbols": ["Al", "Al", "Al", "Al", "Al", "Al", "Al", "Al", "Al", "Al", "Al", "Al", "Al", "Al", "Al", "Al", "Al", "Al", "Al", "Al", "Al", "Al", "Al", "Al", "Al", "Al", "Al", "Al", "Al", "Al", "Al", "Al", "Al", "Al", "Al", "Al", "Al", "Al", "Al", "Al", "Al", "Al", "Al", "Al", "Al", "Al", "Al", "Al", "Al", "Al", "Al", "Al", "Al", "Al", "Al", "Al", "Al", "Al", "Al", "Al", "Al", "Al", "Al", "Al", "Al", "Al", "Al", "Al", "Al", "Al", "Al", "Al", "Al", "Al", "Al", "Al", "Al", "Al", "Al", "Al", "Al", "Al", "Al", "Al", "Al", "Al", "Al", "Al", "Al", "Al", "Al", "Al", "Al", "Al", "Al", "Al", "I"], "cell": [[8.470856, 0.0, 0.0], [0.0, 8.470856, 0.0], [0.0, -1.976533, 22.169873]], "positions": [[0.697684, 6.237396, 17.255877], [2.02653, 0.161637, 16.507777], [0.709431, 1.569943, 18.561314], [0.816254, 4.62806, 19.514026], [0.730681, -1.247444, 19.851411], [2.13504, 0.855592, 20.796483], [0.71556, 3.041518, 21.549279], [2.097206, 5.500101, 21.823758], [0.708035, 1.359209, 0.462694], [2.118641, 3.591597, 1.325803], [0.698027, 6.188329, 1.784258], [2.110702, 8.485467, 2.315627], [0.702714, 2.323126, 3.662524], [2.100756, 4.787846, 3.655725], [0.696449, 6.274136, 5.433639], [2.11486, 0.147814, 4.901744], [0.741786, 2.472123, 15.871814], [2.114482, 4.840519, 15.321914], [0.679227, -1.295367, 14.593507], [2.105695, 1.050665, 13.906337], [0.694407, 3.420865, 13.288305], [2.105377, 5.75184, 12.667926], [0.690519, -0.362384, 11.980608], [2.105108, 1.993963, 11.325123], [0.697729, 4.345498, 10.675255], [2.103739, 6.681318, 10.028686], [0.692435, 0.582432, 9.375273], [2.108773, 2.936591, 8.729152], [0.695339, 5.269562, 8.028183], [2.104843, 7.630059, 7.454396], [0.698019, 1.538823, 6.752035], [2.111975, 3.789536, 6.074547], [3.515975, 6.515276, 17.294941], [5.006796, 0.161551, 16.502559], [3.522221, 0.911417, 18.530823], [6.199695, 4.630126, 19.511623], [3.530954, -1.444295, 20.023106], [4.923519, 0.854903, 20.794196], [3.531295, 3.108088, 21.553499], [4.957502, 5.502741, 21.828341], [3.530009, 1.379059, 0.51641], [4.943618, 3.593241, 1.32296], [3.528085, 6.170376, 1.819273], [4.949007, 8.485876, 2.317364], [3.526903, 2.32431, 3.648315], [4.949918, 4.787093, 3.654767], [3.522204, 6.273603, 5.435517], [4.928596, 0.14728, 4.902822], [3.514458, 2.460619, 15.859011], [4.91433, 4.840178, 15.321285], [3.514843, -1.278751, 14.59601], [4.921509, 1.051239, 13.902782], [3.515497, 3.41652, 13.271342], [4.927116, 5.7518, 12.667484], [3.516129, -0.37411, 11.972518], [4.929287, 1.994491, 11.323839], [3.517868, 4.357757, 10.677012], [4.932503, 6.681385, 10.02914], [3.518682, 0.582159, 9.375985], [4.929664, 2.936816, 8.728671], [3.519755, 5.272417, 8.023862], [4.935338, 7.629874, 7.454776], [3.520913, 1.537019, 6.757344], [4.929041, 3.789456, 6.074159], [6.332115, 6.239048, 17.253829], [7.753132, 0.076116, 16.670478], [6.332894, 1.562387, 18.559424], [7.746467, 3.761473, 17.655992], [6.33462, -1.247864, 19.851526], [7.764867, 0.852158, 20.769682], [6.348746, 3.042926, 21.545559], [7.761507, 5.532112, 21.745525], [6.351021, 1.359862, 0.462931], [7.766256, 3.567081, 1.314217], [6.358015, 6.187283, 1.783064], [7.764953, 8.498307, 2.305832], [6.35058, 2.322971, 3.662531], [7.760863, 4.781507, 3.645727], [6.34751, 6.273343, 5.433672], [7.757012, 0.150027, 4.896534], [6.285982, 2.47214, 15.870833], [7.749958, 4.841163, 15.23307], [6.351532, -1.296189, 14.591665], [7.749719, 1.054834, 13.987206], [6.336975, 3.420515, 13.287793], [7.752048, 5.762769, 12.629131], [6.342963, -0.362186, 11.980026], [7.752894, 1.994594, 11.355226], [6.338322, 4.345348, 10.675169], [7.753556, 6.678212, 10.024808], [6.345271, 0.582522, 9.375031], [7.754698, 2.928965, 8.730042], [6.344101, 5.269496, 8.028295], [7.755489, 7.627717, 7.450088], [6.343938, 1.538956, 6.751761], [7.756014, 3.797653, 6.085356], [3.515642, 3.824996, 18.562962]]}}, {"cell": "Σ9(221) tilt boundary with one I", "site": "in place of one Al, 1.6 Å from site 1, with like sites only 2.82 Å apart, 5 neighbours at 2.91–3.00 Å and the next at 3.44", "energy_from_the_grain_eV": -1.697, "k_mesh": [6, 6, 2], "energy_eV": -58859.75128546854, "stress_GPa": [[-0.4429, -0.0096, -0.0175], [-0.0096, -1.1675, 0.0719], [-0.0175, 0.0719, -2.1672]], "total_site_moment_bohr_magnetons": 0.0, "start_made_by": "relaxation in the learned potential PET-OMat", "start_angstrom": {"symbols": ["Al", "Al", "Al", "Al", "Al", "Al", "Al", "Al", "Al", "Al", "Al", "Al", "Al", "Al", "Al", "Al", "Al", "Al", "Al", "Al", "Al", "Al", "Al", "Al", "Al", "Al", "Al", "Al", "Al", "Al", "Al", "Al", "Al", "Al", "Al", "Al", "Al", "Al", "Al", "Al", "Al", "Al", "Al", "Al", "Al", "Al", "Al", "Al", "Al", "Al", "Al", "Al", "Al", "Al", "Al", "Al", "Al", "Al", "Al", "Al", "Al", "Al", "Al", "Al", "Al", "Al", "Al", "Al", "Al", "Al", "Al", "Al", "Al", "Al", "Al", "Al", "Al", "I", "Al", "Al", "Al", "Al", "Al", "Al", "Al", "Al", "Al", "Al", "Al", "Al", "Al", "Al", "Al", "Al", "Al", "Al"], "cell": [[8.470856, 0.0, 0.0], [0.0, 8.470856, 0.0], [0.0, -1.976533, 22.169873]], "positions": [[0.693337, 6.372153, 17.314179], [2.105333, 0.250157, 16.695302], [0.70622, 1.740015, 18.539208], [2.105157, 4.208978, 18.62031], [0.700068, -1.955495, 19.917795], [2.106416, 0.34993, 20.461447], [0.682786, 2.927617, 20.925533], [2.074276, 5.177497, 21.829298], [0.680259, 1.000725, 0.446998], [2.085413, 3.467456, 0.72285], [0.621993, 5.638391, 1.520097], [2.064914, 7.688736, 2.491736], [1.938234, 1.870924, 2.713475], [2.133515, 4.756084, 3.582693], [0.698683, 6.367847, 5.398542], [2.092591, 0.323596, 4.970251], [0.696429, 2.746584, 16.097019], [2.112448, 5.006678, 15.436031], [0.697483, -1.102815, 14.716129], [2.111568, 1.271431, 14.140956], [0.700999, 3.604435, 13.4465], [2.114179, 5.94848, 12.79516], [0.703398, -0.139694, 12.139568], [2.112513, 2.19606, 11.492883], [0.703489, 4.55272, 10.835337], [2.118355, 6.903262, 10.178897], [0.705323, 0.787678, 9.488317], [2.111256, 3.136092, 8.878085], [0.699626, 5.524318, 8.237393], [2.110603, 7.799012, 7.521989], [0.685455, 1.729428, 6.869966], [2.052134, 4.120843, 6.297151], [3.521623, 6.383564, 17.331364], [4.933014, 0.25058, 16.694381], [3.515579, 1.714662, 18.548428], [4.924577, 4.208088, 18.619725], [3.509924, -1.986757, 19.94541], [4.916448, 0.350709, 20.462751], [3.509847, 2.966128, 20.902558], [4.944484, 5.177327, 21.827359], [3.516514, 0.961705, 0.530446], [4.935629, 3.46825, 0.726954], [3.507699, 5.651756, 1.415397], [4.924505, 7.683755, 2.495016], [3.535042, 2.698982, 4.57715], [4.913273, 4.763119, 3.581072], [3.53175, 6.475019, 5.403807], [4.97633, 0.324188, 4.97119], [3.521818, 2.744659, 16.101704], [4.931288, 5.006522, 15.435537], [3.521521, -1.107492, 14.726485], [4.933931, 1.271621, 14.140771], [3.523678, 3.608962, 13.443026], [4.9337, 5.948564, 12.795058], [3.524966, -0.144489, 12.155583], [4.939376, 2.196596, 11.492631], [3.526611, 4.550841, 10.806361], [4.936731, 6.902965, 10.178579], [3.528294, 0.759733, 9.551653], [4.948202, 3.136904, 8.877871], [3.529455, 5.505561, 8.16585], [4.949897, 7.798913, 7.52223], [3.531679, 1.676954, 7.022639], [5.010175, 4.123349, 6.298393], [6.349621, 6.372339, 17.312009], [7.75489, 0.250022, 16.712661], [6.324379, 1.73858, 18.539041], [7.750167, 4.219855, 18.659351], [6.321005, -1.957299, 19.913764], [7.74746, 0.368871, 20.390595], [6.33719, 2.927892, 20.92489], [7.745789, 5.165626, 21.748757], [6.349175, 1.002138, 0.431273], [7.74546, 3.403594, 0.70818], [6.395372, 5.643015, 1.514132], [7.732434, 7.898222, 2.327195], [5.129625, 1.863518, 2.709995], [7.761447, 2.956743, 3.641323], [6.365406, 6.368414, 5.398303], [7.770692, 0.234482, 4.895981], [6.347454, 2.74668, 16.097373], [7.757661, 5.005347, 15.424839], [6.345827, -1.102509, 14.715498], [7.758177, 1.267444, 14.143898], [6.346301, 3.604211, 13.446873], [7.759251, 5.948671, 12.796494], [6.346228, -0.139313, 12.139252], [7.761472, 2.187932, 11.493514], [6.349872, 4.552636, 10.835623], [7.762746, 6.924101, 10.191449], [6.351323, 0.788339, 9.487818], [7.765174, 3.144391, 8.898726], [6.360932, 5.524395, 8.237804], [7.765857, 7.807046, 7.525712], [6.377853, 1.730206, 6.869822], [7.766789, 4.116089, 6.304608]]}, "relaxed_by_dft_angstrom": {"symbols": ["Al", "Al", "Al", "Al", "Al", "Al", "Al", "Al", "Al", "Al", "Al", "Al", "Al", "Al", "Al", "Al", "Al", "Al", "Al", "Al", "Al", "Al", "Al", "Al", "Al", "Al", "Al", "Al", "Al", "Al", "Al", "Al", "Al", "Al", "Al", "Al", "Al", "Al", "Al", "Al", "Al", "Al", "Al", "Al", "Al", "Al", "Al", "Al", "Al", "Al", "Al", "Al", "Al", "Al", "Al", "Al", "Al", "Al", "Al", "Al", "Al", "Al", "Al", "Al", "Al", "Al", "Al", "Al", "Al", "Al", "Al", "Al", "Al", "Al", "Al", "Al", "Al", "I", "Al", "Al", "Al", "Al", "Al", "Al", "Al", "Al", "Al", "Al", "Al", "Al", "Al", "Al", "Al", "Al", "Al", "Al"], "cell": [[8.470856, 0.0, 0.0], [0.0, 8.470856, 0.0], [0.0, -1.976533, 22.169873]], "positions": [[0.693786, 6.390544, 17.312812], [2.107638, 0.264196, 16.747208], [0.706178, 1.730535, 18.566633], [2.107147, 4.195735, 18.54109], [0.695314, -1.987417, 19.916386], [2.107711, 0.320803, 20.451516], [0.683814, 2.935205, 20.919333], [2.076566, 5.16057, 21.807971], [0.69092, 1.00188, 0.430117], [2.086076, 3.482099, 0.68654], [0.62886, 5.657628, 1.527655], [2.063565, 7.734006, 2.4262], [1.950582, 1.881423, 2.714108], [2.147795, 4.83411, 3.599839], [0.691153, 6.355643, 5.427372], [2.097515, 0.305334, 4.951327], [0.69699, 2.75324, 16.133923], [2.111345, 5.005359, 15.445536], [0.700951, -1.093678, 14.72947], [2.113381, 1.275997, 14.157926], [0.700185, 3.607133, 13.453923], [2.115675, 5.95553, 12.80318], [0.703632, -0.140811, 12.146997], [2.112435, 2.194444, 11.499698], [0.700969, 4.553195, 10.839046], [2.113483, 6.899777, 10.178928], [0.702694, 0.781402, 9.493237], [2.112227, 3.130576, 8.885934], [0.696979, 5.506763, 8.222977], [2.106969, 7.798445, 7.534255], [0.699726, 1.721853, 6.867131], [2.062329, 4.098412, 6.293797], [3.522149, 6.395776, 17.322437], [4.933894, 0.26446, 16.747314], [3.516998, 1.723478, 18.569768], [4.926664, 4.195987, 18.54293], [3.511034, -2.007203, 19.934364], [4.91937, 0.321817, 20.452601], [3.509364, 2.972418, 20.896308], [4.944269, 5.159845, 21.806338], [3.51562, 0.981296, 0.504724], [4.932549, 3.481203, 0.690406], [3.509355, 5.675812, 1.417916], [4.940775, 7.733464, 2.424884], [3.531278, 2.704839, 4.570213], [4.89172, 4.842724, 3.599218], [3.527793, 6.468432, 5.453163], [4.963315, 0.303726, 4.951584], [3.523347, 2.745116, 16.124429], [4.934415, 5.005267, 15.445277], [3.523207, -1.09682, 14.739158], [4.934752, 1.276005, 14.158033], [3.524585, 3.610493, 13.455085], [4.934153, 5.95549, 12.803023], [3.525745, -0.142933, 12.157568], [4.93966, 2.194526, 11.499711], [3.526481, 4.551555, 10.818631], [4.940278, 6.899739, 10.178799], [3.527363, 0.757608, 9.542656], [4.943216, 3.130852, 8.886016], [3.527963, 5.492315, 8.174506], [4.949387, 7.79809, 7.534104], [3.52909, 1.685157, 6.984904], [4.995071, 4.100046, 6.293674], [6.350231, 6.390538, 17.311897], [7.756188, 0.267299, 16.748746], [6.327716, 1.730505, 18.567062], [7.752104, 4.201698, 18.572105], [6.327374, -1.988324, 19.91455], [7.749144, 0.339264, 20.410024], [6.335181, 2.933759, 20.920842], [7.746466, 5.148559, 21.747561], [6.337285, 1.000482, 0.422169], [7.745497, 3.413533, 0.687969], [6.391065, 5.660224, 1.524086], [7.739533, 7.908666, 2.303932], [5.116069, 1.878384, 2.715141], [7.762378, 2.911897, 3.630717], [6.367188, 6.354979, 5.427755], [7.766083, 0.201279, 4.91681], [6.349712, 2.753474, 16.134158], [7.758459, 5.007472, 15.437433], [6.345461, -1.093541, 14.729249], [7.759457, 1.273836, 14.159512], [6.34904, 3.607053, 13.454091], [7.760363, 5.954023, 12.800556], [6.3477, -0.140799, 12.146733], [7.761467, 2.18427, 11.49331], [6.35212, 4.553075, 10.839158], [7.76237, 6.914506, 10.193242], [6.35206, 0.781302, 9.493079], [7.76312, 3.136398, 8.893225], [6.359198, 5.506867, 8.223592], [7.763536, 7.807405, 7.540734], [6.357991, 1.722285, 6.867281], [7.764038, 4.091159, 6.2867]]}}, {"cell": "clean Σ5(100) twist boundary", "dft_version": "0.2.0", "k_mesh": [6, 6, 3], "energy_eV": -54036.166328164334, "stress_GPa": [[-0.0822, -0.0, -0.0], [-0.0, -0.0822, -0.0], [-0.0, -0.0, 0.0607]], "total_site_moment_bohr_magnetons": 0.0, "start_made_by": "relaxation in the learned potential PET-OMat", "start_angstrom": {"symbols": ["Al", "Al", "Al", "Al", "Al", "Al", "Al", "Al", "Al", "Al", "Al", "Al", "Al", "Al", "Al", "Al", "Al", "Al", "Al", "Al", "Al", "Al", "Al", "Al", "Al", "Al", "Al", "Al", "Al", "Al", "Al", "Al", "Al", "Al", "Al", "Al", "Al", "Al", "Al", "Al", "Al", "Al", "Al", "Al", "Al", "Al", "Al", "Al", "Al", "Al", "Al", "Al", "Al", "Al", "Al", "Al", "Al", "Al", "Al", "Al", "Al", "Al", "Al", "Al", "Al", "Al", "Al", "Al", "Al", "Al", "Al", "Al", "Al", "Al", "Al", "Al", "Al", "Al", "Al", "Al", "Al", "Al", "Al", "Al", "Al", "Al", "Al", "Al", "Al", "Al", "Al", "Al", "Al", "Al", "Al", "Al", "Al", "Al", "Al", "Al"], "cell": [[8.470856, -2.823619, 0.0], [2.823619, 8.470856, 0.0], [0.0, 0.0, 20.58118]], "positions": [[8.517348, 2.844556, 16.66995], [2.781932, 2.82742, 16.66995], [2.834589, 5.615518, 16.66995], [8.473259, -2.81125, 16.311256], [8.464691, 0.056458, 16.66995], [9.920621, 4.264508, 18.564726], [4.254542, 4.212245, 18.564726], [7.044739, 1.459731, 18.564726], [1.37866, 1.407468, 18.564726], [9.885069, 1.424179, 18.669781], [8.473259, -2.81125, 0.010575], [8.441166, 0.01329, 0.010575], [8.47418, 2.868081, 0.010575], [2.8251, 2.803895, 0.010575], [2.858114, 5.658686, 0.010575], [1.37866, 1.407468, 2.037605], [9.885069, 1.424179, 1.93255], [9.920621, 4.264508, 2.037605], [4.254542, 4.212245, 2.037605], [7.044739, 1.459731, 2.037605], [2.781932, 2.82742, 3.932381], [2.834589, 5.615518, 3.932381], [5.64964, 2.835988, 4.291075], [8.464691, 0.056458, 3.932381], [8.517348, 2.844556, 3.932381], [3.141691, 6.536823, 14.222971], [8.15759, -0.864847, 14.222971], [7.596043, 3.151658, 14.222971], [9.885069, 1.424179, 14.581665], [3.703238, 2.520319, 14.222971], [7.943236, 1.160232, 12.328196], [1.678159, 2.305965, 12.328196], [9.621122, 3.366012, 12.328196], [3.356045, 4.511744, 12.328196], [5.64964, 2.835988, 12.22314], [9.885069, 1.424179, 10.301166], [3.654588, 2.527399, 10.301166], [3.13461, 6.488174, 10.301166], [8.16467, -0.816198, 10.301166], [7.644692, 3.144577, 10.301166], [3.356045, 4.511744, 8.274135], [8.473259, -2.81125, 8.379191], [7.943236, 1.160232, 8.274135], [1.678159, 2.305965, 8.274135], [9.621122, 3.366012, 8.274135], [8.15759, -0.864847, 6.37936], [7.596043, 3.151658, 6.37936], [9.885069, 1.424179, 6.020666], [3.703238, 2.520319, 6.37936], [3.141691, 6.536823, 6.37936], [2.870111, 0.020937, 16.66995], [8.42917, 5.651039, 16.66995], [5.658208, -0.03172, 16.66995], [5.64964, 2.835988, 16.311256], [5.641073, 5.703696, 16.66995], [4.273384, 1.44089, 18.564726], [7.078161, -1.434993, 18.564726], [4.22112, 7.106969, 18.564726], [7.025897, 4.231086, 18.564726], [4.237831, -1.39944, 18.669781], [5.64964, 2.835988, 0.010575], [5.617548, 5.660528, 0.010575], [2.826943, 0.044462, 0.010575], [8.472338, 5.627514, 0.010575], [5.681733, 0.011448, 0.010575], [7.025897, 4.231086, 2.037605], [4.237831, -1.39944, 1.93255], [4.273384, 1.44089, 2.037605], [7.078161, -1.434993, 2.037605], [4.22112, 7.106969, 2.037605], [8.42917, 5.651039, 3.932381], [5.658208, -0.03172, 3.932381], [0.002403, 0.012369, 4.291075], [5.641073, 5.703696, 3.932381], [2.870111, 0.020937, 3.932381], [5.96531, 0.889586, 14.222971], [5.333971, 4.782391, 14.222971], [1.948805, 0.328039, 14.222971], [4.237831, -1.39944, 14.581665], [9.350475, 5.343937, 14.222971], [5.119617, 6.80747, 12.328196], [7.325396, 5.129583, 12.328196], [3.973885, 0.542393, 12.328196], [6.179664, -1.135494, 12.328196], [0.002403, 0.012369, 12.22314], [4.237831, -1.39944, 10.301166], [9.301826, 5.351018, 10.301166], [5.958229, 0.840936, 10.301166], [5.341052, 4.83104, 10.301166], [1.997455, 0.320958, 10.301166], [6.179664, -1.135494, 8.274135], [5.64964, 2.835988, 8.379191], [5.119617, 6.80747, 8.274135], [7.325396, 5.129583, 8.274135], [3.973885, 0.542393, 8.274135], [5.333971, 4.782391, 6.37936], [1.948805, 0.328039, 6.37936], [4.237831, -1.39944, 6.020666], [9.350475, 5.343937, 6.37936], [5.96531, 0.889586, 6.37936]]}, "relaxed_by_dft_angstrom": {"symbols": ["Al", "Al", "Al", "Al", "Al", "Al", "Al", "Al", "Al", "Al", "Al", "Al", "Al", "Al", "Al", "Al", "Al", "Al", "Al", "Al", "Al", "Al", "Al", "Al", "Al", "Al", "Al", "Al", "Al", "Al", "Al", "Al", "Al", "Al", "Al", "Al", "Al", "Al", "Al", "Al", "Al", "Al", "Al", "Al", "Al", "Al", "Al", "Al", "Al", "Al", "Al", "Al", "Al", "Al", "Al", "Al", "Al", "Al", "Al", "Al", "Al", "Al", "Al", "Al", "Al", "Al", "Al", "Al", "Al", "Al", "Al", "Al", "Al", "Al", "Al", "Al", "Al", "Al", "Al", "Al", "Al", "Al", "Al", "Al", "Al", "Al", "Al", "Al", "Al", "Al", "Al", "Al", "Al", "Al", "Al", "Al", "Al", "Al", "Al", "Al"], "cell": [[8.470856, -2.823619, 0.0], [2.823619, 8.470856, 0.0], [0.0, 0.0, 20.58118]], "positions": [[8.516892, 2.835387, 16.662314], [2.782389, 2.836589, 16.662314], [2.825421, 5.615974, 16.662314], [8.473259, -2.811249, 16.359196], [8.47386, 0.056002, 16.662314], [9.909725, 4.260943, 18.573908], [4.250977, 4.223141, 18.573908], [7.048304, 1.448835, 18.573908], [1.389556, 1.411033, 18.573908], [9.885068, 1.424179, 18.658242], [8.473259, -2.811249, 0.010576], [8.453695, 0.012795, 0.010576], [8.473685, 2.855552, 0.010576], [2.825596, 2.816424, 0.010576], [2.845586, 5.659181, 0.010576], [1.389556, 1.411033, 2.028423], [9.885068, 1.424179, 1.944089], [9.909725, 4.260943, 2.028423], [4.250977, 4.223141, 2.028423], [7.048304, 1.448835, 2.028423], [2.782389, 2.836589, 3.940017], [2.825421, 5.615974, 3.940017], [5.64964, 2.835988, 4.243135], [8.47386, 0.056002, 3.940017], [8.516892, 2.835387, 3.940017], [3.134082, 6.541959, 14.230607], [8.165199, -0.869983, 14.230607], [7.590907, 3.144048, 14.230607], [9.885068, 1.424179, 14.533725], [3.708374, 2.527928, 14.230607], [7.933846, 1.153654, 12.319013], [1.684737, 2.296575, 12.319013], [9.614544, 3.375401, 12.319013], [3.365435, 4.518322, 12.319013], [5.64964, 2.835988, 12.234679], [9.885068, 1.424179, 10.301166], [3.66171, 2.53772, 10.301166], [3.12429, 6.495295, 10.301166], [8.174991, -0.823319, 10.301166], [7.637571, 3.134256, 10.301166], [3.365435, 4.518322, 8.283318], [8.473259, -2.811249, 8.367652], [7.933846, 1.153654, 8.283318], [1.684737, 2.296575, 8.283318], [9.614544, 3.375401, 8.283318], [8.165199, -0.869983, 6.371724], [7.590907, 3.144048, 6.371724], [9.885068, 1.424179, 6.068606], [3.708374, 2.527928, 6.371724], [3.134082, 6.541959, 6.371724], [2.869654, 0.011768, 16.662314], [8.429627, 5.660208, 16.662314], [5.649039, -0.031263, 16.662314], [5.64964, 2.835988, 16.359196], [5.650242, 5.703239, 16.662314], [4.262487, 1.437325, 18.573908], [7.074596, -1.424096, 18.573908], [4.224685, 7.096072, 18.573908], [7.036793, 4.234651, 18.573908], [4.237831, -1.39944, 18.658242], [5.64964, 2.835988, 0.010576], [5.630077, 5.660033, 0.010576], [2.826447, 0.031933, 0.010576], [8.472833, 5.640043, 0.010576], [5.669204, 0.011943, 0.010576], [7.036793, 4.234651, 2.028423], [4.237831, -1.39944, 1.944089], [4.262487, 1.437325, 2.028423], [7.074596, -1.424096, 2.028423], [4.224685, 7.096072, 2.028423], [8.429627, 5.660208, 3.940017], [5.649039, -0.031263, 3.940017], [0.002403, 0.01237, 4.243135], [5.650242, 5.703239, 3.940017], [2.869654, 0.011768, 3.940017], [5.957701, 0.894722, 14.230607], [5.34158, 4.777254, 14.230607], [1.943669, 0.32043, 14.230607], [4.237831, -1.39944, 14.533725], [9.355611, 5.351546, 14.230607], [5.110227, 6.800892, 12.319013], [7.331974, 5.120194, 12.319013], [3.967307, 0.551783, 12.319013], [6.189053, -1.128916, 12.319013], [0.002403, 0.01237, 12.234679], [4.237831, -1.39944, 10.301166], [9.308947, 5.361338, 10.301166], [5.947909, 0.848057, 10.301166], [5.351372, 4.823919, 10.301166], [1.990334, 0.310638, 10.301166], [6.189053, -1.128916, 8.283318], [5.64964, 2.835988, 8.367652], [5.110227, 6.800892, 8.283318], [7.331974, 5.120194, 8.283318], [3.967307, 0.551783, 8.283318], [5.34158, 4.777254, 6.371724], [1.943669, 0.32043, 6.371724], [4.237831, -1.39944, 6.068606], [9.355611, 5.351546, 6.371724], [5.957701, 0.894722, 6.371724]]}}, {"cell": "Σ5(100) twist boundary with one I", "site": "in place of one Al, 0.4 Å from site 1, with like sites only 2.62 Å apart, 11 neighbours at 2.60–3.35 Å and the next at 3.72", "energy_from_the_grain_eV": -1.156, "k_mesh": [6, 6, 3], "energy_eV": -61021.54704120013, "stress_GPa": [[-1.1697, 0.0072, 0.146], [0.0072, -0.8588, -0.1162], [0.146, -0.1162, -1.1869]], "total_site_moment_bohr_magnetons": 0.0, "start_made_by": "relaxation in the learned potential PET-OMat", "start_angstrom": {"symbols": ["Al", "Al", "Al", "Al", "Al", "Al", "Al", "Al", "Al", "Al", "Al", "Al", "Al", "Al", "Al", "Al", "Al", "Al", "Al", "Al", "Al", "Al", "Al", "Al", "Al", "Al", "Al", "Al", "Al", "Al", "Al", "Al", "Al", "Al", "Al", "Al", "Al", "Al", "Al", "Al", "Al", "Al", "Al", "Al", "Al", "Al", "I", "Al", "Al", "Al", "Al", "Al", "Al", "Al", "Al", "Al", "Al", "Al", "Al", "Al", "Al", "Al", "Al", "Al", "Al", "Al", "Al", "Al", "Al", "Al", "Al", "Al", "Al", "Al", "Al", "Al", "Al", "Al", "Al", "Al", "Al", "Al", "Al", "Al", "Al", "Al", "Al", "Al", "Al", "Al", "Al", "Al", "Al", "Al", "Al", "Al", "Al", "Al", "Al", "Al"], "cell": [[8.470856, -2.823619, 0.0], [2.823619, 8.470856, 0.0], [0.0, 0.0, 20.58118]], "positions": [[8.537798, 2.80702, 16.676167], [2.795381, 2.805655, 16.662621], [2.859805, 5.587569, 16.647654], [8.472658, -2.824819, 16.374956], [8.506524, 0.036234, 16.68232], [9.935561, 4.229849, 18.563008], [4.279651, 4.191272, 18.554871], [7.076321, 1.417304, 18.572745], [1.416252, 1.37487, 18.556943], [9.917334, 1.40281, 18.651121], [8.515185, -2.820882, -0.026297], [8.479116, -0.027508, -0.02956], [8.51663, 2.819476, 0.03222], [2.885284, 2.741407, -0.071464], [2.893187, 5.643851, -0.037107], [1.399175, 1.335638, 2.013734], [10.005767, 1.2958, 1.815227], [10.033738, 4.309889, 1.970923], [4.256596, 4.190958, 1.97237], [7.012336, 1.375896, 1.979502], [2.758256, 2.773975, 3.915029], [2.879032, 5.590004, 3.964918], [5.456749, 2.759372, 4.024285], [8.50999, 0.035968, 3.918454], [8.674092, 2.732684, 3.537845], [3.103152, 6.580914, 14.245977], [8.130291, -0.828685, 14.261641], [7.571399, 3.198588, 14.279032], [9.869369, 1.438029, 14.545985], [3.699833, 2.574017, 14.238525], [7.902749, 1.209964, 12.365914], [1.658405, 2.342681, 12.365821], [9.57838, 3.413532, 12.353435], [3.341104, 4.564927, 12.344957], [5.635826, 2.900125, 12.271341], [9.867021, 1.460537, 10.364722], [3.644444, 2.582383, 10.343453], [3.087298, 6.555457, 10.357542], [8.167992, -0.762694, 10.382816], [7.59847, 3.194986, 10.31614], [3.303763, 4.56769, 8.343852], [8.467171, -2.71694, 8.431306], [7.878076, 1.169572, 8.429666], [1.698476, 2.335866, 8.318478], [9.589137, 3.480823, 8.405255], [8.192376, -0.730876, 6.42257], [7.664251, 3.132664, 5.932728], [10.096483, 1.2959, 6.075785], [3.806424, 2.50657, 6.355033], [2.987959, 6.618947, 6.413748], [2.896873, -0.018921, 16.665792], [8.442311, 5.624973, 16.66876], [5.689792, -0.06693, 16.645877], [5.649946, 2.825561, 16.379718], [5.687251, 5.681637, 16.685187], [4.303753, 1.395304, 18.540884], [7.097423, -1.459642, 18.559565], [4.249295, 7.068348, 18.557413], [7.065855, 4.197903, 18.583191], [4.270906, -1.432902, 18.648925], [5.679503, 2.792381, -0.012657], [5.664517, 5.619219, -0.009848], [2.84674, -0.031281, -0.018487], [8.505038, 5.602333, 0.001745], [5.687114, -0.037505, -0.019606], [7.044015, 4.207271, 2.0034], [4.272419, -1.4381, 1.937815], [4.223253, 1.359397, 1.972477], [7.097551, -1.412538, 2.010728], [4.286467, 7.031449, 2.022346], [8.494241, 5.665775, 3.910875], [5.664053, -0.046779, 3.966268], [0.004116, 0.012074, 4.26304], [5.704011, 5.632864, 3.932145], [2.877476, -0.055374, 3.959729], [5.928255, 0.943041, 14.253115], [5.305577, 4.819136, 14.263771], [1.923657, 0.369527, 14.274271], [4.22095, -1.3889, 14.540663], [9.343601, 5.394424, 14.243814], [5.087694, 6.849008, 12.363649], [7.304172, 5.160364, 12.356887], [3.932907, 0.600879, 12.36104], [6.15616, -1.07802, 12.357358], [-0.014073, 0.056805, 12.282458], [4.184289, -1.367644, 10.354725], [9.289139, 5.424122, 10.38489], [5.89257, 0.901436, 10.386348], [5.305001, 4.88125, 10.346654], [1.96378, 0.361368, 10.357964], [6.170404, -1.064025, 8.433217], [5.603423, 2.887539, 8.405198], [5.020285, 6.85421, 8.323651], [7.281312, 5.20068, 8.346483], [3.901895, 0.567189, 8.345804], [5.17774, 4.879936, 6.392444], [1.919657, 0.353691, 6.377658], [4.168091, -1.450948, 6.099922], [9.384506, 5.597963, 6.442755], [5.863041, 0.781708, 6.446654]]}, "relaxed_by_dft_angstrom": {"symbols": ["Al", "Al", "Al", "Al", "Al", "Al", "Al", "Al", "Al", "Al", "Al", "Al", "Al", "Al", "Al", "Al", "Al", "Al", "Al", "Al", "Al", "Al", "Al", "Al", "Al", "Al", "Al", "Al", "Al", "Al", "Al", "Al", "Al", "Al", "Al", "Al", "Al", "Al", "Al", "Al", "Al", "Al", "Al", "Al", "Al", "Al", "I", "Al", "Al", "Al", "Al", "Al", "Al", "Al", "Al", "Al", "Al", "Al", "Al", "Al", "Al", "Al", "Al", "Al", "Al", "Al", "Al", "Al", "Al", "Al", "Al", "Al", "Al", "Al", "Al", "Al", "Al", "Al", "Al", "Al", "Al", "Al", "Al", "Al", "Al", "Al", "Al", "Al", "Al", "Al", "Al", "Al", "Al", "Al", "Al", "Al", "Al", "Al", "Al", "Al"], "cell": [[8.470856, -2.823619, 0.0], [2.823619, 8.470856, 0.0], [0.0, 0.0, 20.58118]], "positions": [[8.538817, 2.812029, 16.67225], [2.796323, 2.801367, 16.664127], [2.856997, 5.578604, 16.652344], [8.482271, -2.830118, 16.369811], [8.502357, 0.037041, 16.680589], [9.937557, 4.226797, 18.565312], [4.278458, 4.185413, 18.565045], [7.070725, 1.420121, 18.566285], [1.412511, 1.374553, 18.563322], [9.914754, 1.396065, 18.651972], [8.507907, -2.841517, -0.019288], [8.480122, -0.030386, -0.022914], [8.506424, 2.821576, 0.004152], [2.866719, 2.755535, -0.036181], [2.893317, 5.634622, -0.026557], [1.411364, 1.353697, 1.996383], [9.979233, 1.332301, 1.831279], [9.999837, 4.263938, 1.966254], [4.265171, 4.195718, 1.973323], [7.047481, 1.388925, 1.979178], [2.764916, 2.777415, 3.901093], [2.89333, 5.578186, 3.952377], [5.467889, 2.773996, 4.059666], [8.507864, 0.009356, 3.901931], [8.674098, 2.728228, 3.608614], [3.109297, 6.584857, 14.25176], [8.130481, -0.828529, 14.255977], [7.568635, 3.194967, 14.274209], [9.862796, 1.456196, 14.550787], [3.693504, 2.575885, 14.235973], [7.900214, 1.204921, 12.360059], [1.652963, 2.342483, 12.361349], [9.582536, 3.413468, 12.35785], [3.333403, 4.568153, 12.350987], [5.629193, 2.893082, 12.266334], [9.86203, 1.463509, 10.361345], [3.63898, 2.576859, 10.346749], [3.081837, 6.551933, 10.349487], [8.158786, -0.763882, 10.364166], [7.608553, 3.190014, 10.329813], [3.304749, 4.56467, 8.351455], [8.461836, -2.720933, 8.421289], [7.89691, 1.168418, 8.407845], [1.692532, 2.333408, 8.329101], [9.598052, 3.46267, 8.377437], [8.189826, -0.742121, 6.414743], [7.611204, 3.168168, 5.944983], [10.084024, 1.326462, 6.055559], [3.768529, 2.506931, 6.36219], [3.016878, 6.610403, 6.408696], [2.895275, -0.025968, 16.674356], [8.444879, 5.624444, 16.672336], [5.685011, -0.065911, 16.652529], [5.667621, 2.813765, 16.371693], [5.681709, 5.668683, 16.685733], [4.292809, 1.399001, 18.553195], [7.098384, -1.460343, 18.559035], [4.248118, 7.062221, 18.560392], [7.064439, 4.198388, 18.58299], [4.267057, -1.433989, 18.649498], [5.674721, 2.796175, -0.005085], [5.665742, 5.628926, 0.000399], [2.846997, -0.01886, -0.014286], [8.506095, 5.60868, -0.001642], [5.694774, -0.030713, -0.019856], [7.061763, 4.205439, 2.005285], [4.27277, -1.426209, 1.936393], [4.257701, 1.371062, 1.971099], [7.102372, -1.441807, 2.004574], [4.272224, 7.055911, 2.030278], [8.498933, 5.666785, 3.902623], [5.688204, -0.034632, 3.957162], [0.022103, -0.012252, 4.25231], [5.704716, 5.650394, 3.927896], [2.899063, -0.025793, 3.949996], [5.927688, 0.936584, 14.251717], [5.308974, 4.81517, 14.25818], [1.924547, 0.371878, 14.282202], [4.223151, -1.379589, 14.553555], [9.340457, 5.392877, 14.244049], [5.086354, 6.848324, 12.367791], [7.309223, 5.163069, 12.358594], [3.93188, 0.596439, 12.364309], [6.155632, -1.080201, 12.352391], [-0.015598, 0.054135, 12.27841], [4.192127, -1.36645, 10.356902], [9.292963, 5.416381, 10.366376], [5.899924, 0.889563, 10.366365], [5.303264, 4.882374, 10.350061], [1.963332, 0.357487, 10.348525], [6.16681, -1.082788, 8.40565], [5.590768, 2.883507, 8.428138], [5.028488, 6.858689, 8.327207], [7.272523, 5.20475, 8.362575], [3.913269, 0.557662, 8.342042], [5.153198, 4.887113, 6.393072], [1.919744, 0.361505, 6.376166], [4.180143, -1.425361, 6.092232], [9.380302, 5.571536, 6.432244], [5.873383, 0.787021, 6.456714]]}}, {"cell": "Σ5(100) twist boundary with one I", "site": "in place of one Al, 0.2 Å from site 2, 12 neighbours at 2.93–3.20 Å and the next at 3.91", "energy_from_the_grain_eV": -1.143, "k_mesh": [6, 6, 3], "energy_eV": -61021.54974497487, "stress_GPa": [[-0.963, -0.0, 0.0], [-0.0, -0.963, 0.0], [0.0, 0.0, -1.0408]], "total_site_moment_bohr_magnetons": 0.0, "start_made_by": "relaxation in the learned potential PET-OMat", "start_angstrom": {"symbols": ["Al", "Al", "Al", "Al", "Al", "Al", "Al", "Al", "Al", "Al", "Al", "Al", "Al", "Al", "Al", "Al", "Al", "Al", "Al", "Al", "Al", "Al", "Al", "Al", "Al", "Al", "Al", "Al", "Al", "Al", "Al", "Al", "Al", "Al", "Al", "Al", "Al", "Al", "Al", "Al", "Al", "Al", "Al", "Al", "Al", "Al", "Al", "Al", "Al", "Al", "Al", "Al", "Al", "Al", "Al", "Al", "Al", "Al", "Al", "Al", "Al", "Al", "Al", "Al", "Al", "Al", "Al", "Al", "Al", "Al", "Al", "Al", "I", "Al", "Al", "Al", "Al", "Al", "Al", "Al", "Al", "Al", "Al", "Al", "Al", "Al", "Al", "Al", "Al", "Al", "Al", "Al", "Al", "Al", "Al", "Al", "Al", "Al", "Al", "Al"], "cell": [[8.470856, -2.823619, 0.0], [2.823619, 8.470856, 0.0], [0.0, 0.0, 20.58118]], "positions": [[8.523732, 2.839655, 16.651084], [2.776984, 2.839259, 16.651084], [2.829427, 5.613126, 16.647781], [8.473976, -2.807781, 16.351665], [8.471289, 0.065786, 16.647781], [9.91756, 4.263258, 18.548905], [4.257797, 4.226459, 18.546031], [7.042919, 1.452455, 18.546031], [1.383155, 1.415655, 18.548905], [9.885785, 1.427647, 18.634203], [8.473976, -2.807781, -0.005766], [8.448661, 0.029901, -0.038989], [8.465726, 2.860588, -0.031773], [2.834989, 2.818325, -0.031773], [2.852055, 5.649013, -0.038989], [1.426776, 1.447559, 1.939103], [9.885785, 1.427647, 1.893695], [9.873939, 4.231355, 1.939103], [4.240131, 4.192001, 2.004153], [7.060585, 1.486913, 2.004153], [2.769053, 2.756473, 3.953548], [2.802339, 5.480378, 3.936483], [5.650357, 2.839457, 4.256467], [8.498377, 0.198535, 3.936483], [8.531663, 2.922441, 3.953548], [3.137176, 6.551107, 14.234604], [8.163539, -0.872194, 14.234604], [7.591332, 3.148764, 14.237078], [9.885785, 1.427647, 14.527734], [3.709383, 2.53015, 14.237078], [7.938823, 1.150941, 12.343186], [1.682178, 2.295302, 12.334557], [9.618537, 3.383612, 12.334557], [3.361892, 4.527973, 12.343186], [5.650357, 2.839457, 12.259536], [9.885785, 1.427647, 10.347646], [3.660281, 2.533079, 10.359924], [3.122422, 6.518656, 10.302189], [8.178293, -0.839742, 10.302189], [7.640434, 3.145835, 10.359924], [3.389262, 4.493725, 8.375331], [8.473976, -2.807781, 8.272707], [7.911453, 1.185189, 8.375331], [1.688774, 2.318185, 8.323446], [9.611941, 3.360729, 8.323446], [8.144536, -0.719882, 6.462771], [7.582402, 3.093828, 6.40891], [9.885785, 1.427647, 6.102609], [3.718313, 2.585086, 6.40891], [3.156179, 6.398796, 6.462771], [2.876687, 0.018526, 16.647781], [8.424028, 5.660388, 16.647781], [5.650554, -0.033917, 16.651084], [5.650357, 2.839457, 16.354012], [5.650161, 5.71283, 16.651084], [4.263355, 1.446896, 18.546031], [7.07416, -1.427745, 18.548905], [4.226555, 7.106659, 18.548905], [7.037359, 4.232017, 18.546031], [4.238548, -1.395971, 18.634203], [5.650357, 2.839457, -0.018252], [5.629226, 5.654826, -0.031773], [2.840801, 0.041153, -0.038989], [8.459914, 5.63776, -0.038989], [5.671489, 0.024087, -0.031773], [7.002901, 4.249684, 2.004153], [4.238548, -1.395971, 1.893695], [4.297813, 1.42923, 2.004153], [7.042257, -1.384124, 1.939103], [4.258458, 7.063038, 1.939103], [8.291279, 5.687476, 3.936483], [5.733341, -0.041848, 3.953548], [0.00312, 0.015838, 4.385339], [5.567374, 5.720762, 3.953548], [3.009436, -0.008562, 3.936483], [5.959665, 0.898482, 14.237078], [5.34105, 4.780432, 14.237078], [1.938707, 0.326275, 14.234604], [4.238548, -1.395971, 14.527734], [9.362007, 5.352638, 14.234604], [5.106201, 6.807637, 12.334557], [7.338874, 5.127922, 12.343186], [3.961841, 0.550993, 12.343186], [6.194513, -1.128723, 12.334557], [0.00312, 0.015838, 12.240444], [4.238548, -1.395971, 10.347646], [9.329556, 5.367391, 10.302189], [5.956736, 0.849379, 10.359924], [5.343979, 4.829535, 10.359924], [1.971159, 0.311522, 10.302189], [6.171629, -1.122127, 8.323446], [5.650357, 2.839457, 8.423648], [5.129085, 6.80104, 8.323446], [7.304626, 5.100552, 8.375331], [3.996089, 0.578362, 8.375331], [5.395987, 4.771502, 6.40891], [2.091018, 0.345279, 6.462771], [4.238548, -1.395971, 6.102609], [9.209696, 5.333635, 6.462771], [5.904728, 0.907412, 6.40891]]}, "relaxed_by_dft_angstrom": {"symbols": ["Al", "Al", "Al", "Al", "Al", "Al", "Al", "Al", "Al", "Al", "Al", "Al", "Al", "Al", "Al", "Al", "Al", "Al", "Al", "Al", "Al", "Al", "Al", "Al", "Al", "Al", "Al", "Al", "Al", "Al", "Al", "Al", "Al", "Al", "Al", "Al", "Al", "Al", "Al", "Al", "Al", "Al", "Al", "Al", "Al", "Al", "Al", "Al", "Al", "Al", "Al", "Al", "Al", "Al", "Al", "Al", "Al", "Al", "Al", "Al", "Al", "Al", "Al", "Al", "Al", "Al", "Al", "Al", "Al", "Al", "Al", "Al", "I", "Al", "Al", "Al", "Al", "Al", "Al", "Al", "Al", "Al", "Al", "Al", "Al", "Al", "Al", "Al", "Al", "Al", "Al", "Al", "Al", "Al", "Al", "Al", "Al", "Al", "Al", "Al"], "cell": [[8.470856, -2.823619, 0.0], [2.823619, 8.470856, 0.0], [0.0, 0.0, 20.58118]], "positions": [[8.52474, 2.839622, 16.652448], [2.775975, 2.839292, 16.652448], [2.830409, 5.617398, 16.649611], [8.473976, -2.807781, 16.344096], [8.470306, 0.061516, 16.649611], [9.916779, 4.26418, 18.552359], [4.260068, 4.228588, 18.543926], [7.040647, 1.450325, 18.543926], [1.383936, 1.414734, 18.552359], [9.885785, 1.427647, 18.63639], [8.473976, -2.807781, -0.009661], [8.450836, 0.029714, -0.031728], [8.469767, 2.868466, -0.025972], [2.830948, 2.810448, -0.025972], [2.849879, 5.649199, -0.031728], [1.421, 1.443773, 1.942801], [9.885785, 1.427647, 1.89852], [9.879715, 4.235141, 1.942801], [4.234646, 4.187753, 1.9988], [7.066069, 1.49116, 1.9988], [2.776228, 2.762022, 3.931083], [2.807663, 5.482965, 3.944796], [5.650357, 2.839457, 4.248697], [8.493052, 0.195949, 3.944796], [8.524487, 2.916892, 3.931083], [3.139841, 6.550722, 14.232551], [8.160874, -0.871809, 14.232551], [7.592405, 3.154058, 14.236438], [9.885785, 1.427647, 14.536108], [3.70831, 2.524855, 14.236438], [7.937988, 1.155166, 12.340975], [1.68426, 2.301054, 12.335635], [9.616455, 3.377859, 12.335635], [3.362727, 4.523748, 12.340975], [5.650357, 2.839457, 12.256014], [9.885785, 1.427647, 10.338719], [3.663788, 2.533023, 10.344901], [3.119843, 6.503053, 10.317271], [8.180872, -0.824139, 10.317271], [7.636927, 3.145891, 10.344901], [3.380894, 4.49522, 8.353013], [8.473976, -2.807781, 8.342696], [7.919821, 1.183694, 8.353013], [1.695585, 2.314296, 8.328839], [9.60513, 3.364617, 8.328839], [8.158325, -0.73189, 6.480941], [7.587585, 3.11264, 6.39421], [9.885785, 1.427647, 6.09655], [3.71313, 2.566274, 6.39421], [3.14239, 6.410804, 6.480941], [2.872417, 0.019508, 16.649611], [8.428298, 5.659406, 16.649611], [5.650522, -0.034926, 16.652448], [5.650357, 2.839457, 16.340758], [5.650192, 5.713839, 16.652448], [4.261226, 1.449168, 18.543926], [7.075081, -1.426965, 18.552359], [4.225634, 7.105878, 18.552359], [7.039489, 4.229746, 18.543926], [4.238548, -1.395971, 18.63639], [5.650357, 2.839457, -0.01651], [5.621349, 5.658866, -0.025972], [2.840615, 0.038978, -0.031728], [8.4601, 5.639936, -0.031728], [5.679366, 0.020048, -0.025972], [6.998654, 4.255169, 1.9988], [4.238548, -1.395971, 1.89852], [4.302061, 1.423745, 1.9988], [7.046042, -1.389901, 1.942801], [4.254673, 7.068814, 1.942801], [8.293865, 5.682151, 3.944796], [5.727792, -0.034673, 3.931083], [0.00312, 0.015838, 4.430868], [5.572922, 5.713587, 3.931083], [3.00685, -0.003237, 3.944796], [5.964959, 0.897409, 14.236438], [5.335756, 4.781504, 14.236438], [1.939092, 0.32894, 14.232551], [4.238548, -1.395971, 14.536108], [9.361623, 5.349973, 14.232551], [5.111955, 6.805554, 12.335635], [7.334648, 5.127087, 12.340975], [3.966066, 0.551826, 12.340975], [6.18876, -1.12664, 12.335635], [0.00312, 0.015838, 12.244821], [4.238548, -1.395971, 10.338719], [9.313954, 5.369971, 10.317271], [5.956792, 0.852887, 10.344901], [5.343923, 4.826026, 10.344901], [1.986761, 0.308943, 10.317271], [6.175518, -1.115316, 8.328839], [5.650357, 2.839457, 8.398924], [5.125197, 6.794229, 8.328839], [7.30612, 5.108921, 8.353013], [3.994594, 0.569993, 8.353013], [5.377174, 4.776685, 6.39421], [2.079011, 0.331489, 6.480941], [4.238548, -1.395971, 6.09655], [9.221704, 5.347424, 6.480941], [5.923541, 0.902229, 6.39421]]}}, {"cell": "Σ5(100) twist boundary with one I", "site": "in place of one Al, 1.1 Å from site 3, with like sites only 2.79 Å apart, 6 neighbours at 2.83–3.00 Å and the next at 3.42", "energy_from_the_grain_eV": -0.663, "k_mesh": [6, 6, 3], "energy_eV": -61020.994922630045, "stress_GPa": [[-1.3686, -0.0007, 0.525], [-0.0007, -1.5362, -0.1824], [0.525, -0.1824, -1.6145]], "total_site_moment_bohr_magnetons": 0.0, "start_made_by": "relaxation in the learned potential PET-OMat", "start_angstrom": {"symbols": ["Al", "Al", "Al", "Al", "Al", "Al", "Al", "Al", "Al", "Al", "Al", "Al", "Al", "Al", "Al", "Al", "Al", "Al", "Al", "Al", "Al", "Al", "Al", "Al", "Al", "Al", "Al", "Al", "Al", "Al", "Al", "Al", "Al", "Al", "Al", "Al", "Al", "Al", "Al", "Al", "Al", "Al", "I", "Al", "Al", "Al", "Al", "Al", "Al", "Al", "Al", "Al", "Al", "Al", "Al", "Al", "Al", "Al", "Al", "Al", "Al", "Al", "Al", "Al", "Al", "Al", "Al", "Al", "Al", "Al", "Al", "Al", "Al", "Al", "Al", "Al", "Al", "Al", "Al", "Al", "Al", "Al", "Al", "Al", "Al", "Al", "Al", "Al", "Al", "Al", "Al", "Al", "Al", "Al", "Al", "Al", "Al", "Al", "Al", "Al"], "cell": [[8.470856, -2.823619, 0.0], [2.823619, 8.470856, 0.0], [0.0, 0.0, 20.58118]], "positions": [[8.648203, 2.784372, 16.671809], [2.915905, 2.771657, 16.718812], [3.017996, 5.541728, 16.60848], [8.53595, -2.858357, 16.437134], [8.668301, -0.010191, 16.722286], [10.087625, 4.177308, 18.559403], [4.424795, 4.160446, 18.587529], [7.220666, 1.367404, 18.57197], [1.566948, 1.32131, 18.603785], [10.080118, 1.381265, 18.647926], [8.682278, -2.921459, -0.019501], [8.685348, -0.065188, -0.003294], [8.682609, 2.778772, -0.019323], [3.026476, 2.731068, -0.019894], [3.058612, 5.599538, -0.009605], [1.666078, 1.281784, 1.983579], [10.134564, 1.388001, 1.907542], [10.109871, 4.15163, 2.025827], [4.476279, 4.138762, 1.939438], [7.310658, 1.384928, 1.968077], [3.054633, 2.766833, 3.815297], [3.092414, 5.565627, 3.950905], [5.773838, 2.604914, 4.05968], [8.795901, -0.030608, 3.805573], [8.744882, 2.724061, 4.018659], [2.951465, 6.659623, 14.252776], [7.979614, -0.733651, 14.331517], [7.468879, 3.266737, 14.349257], [9.785487, 1.464101, 14.52685], [3.578904, 2.654125, 14.238325], [7.749427, 1.275553, 12.391011], [1.513543, 2.405814, 12.389407], [9.428419, 3.471711, 12.392159], [3.177509, 4.653282, 12.360312], [5.479892, 2.999924, 12.334513], [9.656849, 1.546642, 10.365611], [3.444751, 2.684723, 10.396609], [2.931653, 6.671796, 10.410079], [8.025322, -0.666593, 10.369475], [7.413587, 3.2733, 10.397475], [2.998282, 4.6793, 8.362369], [8.320505, -2.604548, 8.406815], [7.605702, 1.608118, 7.433884], [1.602322, 2.323211, 8.243731], [9.411423, 3.690748, 8.489952], [8.157358, -0.965257, 6.124101], [7.223609, 4.019374, 5.825286], [10.209596, 1.150105, 5.925749], [3.770887, 2.173738, 6.260467], [2.641305, 6.641713, 6.367063], [3.004435, -0.04226, 16.669403], [8.56331, 5.596845, 16.715259], [5.844872, -0.107805, 16.613622], [5.709531, 2.789503, 16.451541], [5.845308, 5.636474, 16.717515], [4.440945, 1.345744, 18.567169], [7.252512, -1.492345, 18.587247], [4.398939, 7.014787, 18.562221], [7.211526, 4.152537, 18.606354], [4.434712, -1.447546, 18.651852], [5.839444, 2.735567, -0.013213], [5.853254, 5.584887, -0.004039], [3.038827, -0.077359, -0.003706], [8.679537, 5.560035, -0.004274], [5.887184, -0.079167, 0.007098], [7.279631, 4.127873, 1.988868], [4.461371, -1.503256, 1.967071], [4.472008, 1.291485, 1.96352], [7.344301, -1.554331, 1.941687], [4.464785, 7.011344, 2.021863], [8.67542, 5.555505, 3.948072], [6.013812, -0.156576, 3.784742], [0.230171, -0.09393, 4.102102], [5.864699, 5.540778, 3.861293], [3.169325, -0.082062, 4.071552], [5.779324, 1.028244, 14.265832], [5.148067, 4.906802, 14.331317], [1.827127, 0.454229, 14.343138], [4.150416, -1.348791, 14.528229], [9.240143, 5.478745, 14.237533], [4.933554, 6.932776, 12.413679], [7.145951, 5.221572, 12.414695], [3.789477, 0.676648, 12.367161], [6.016881, -0.977374, 12.377566], [-0.125393, 0.184462, 12.329338], [3.991504, -1.316374, 10.417857], [9.139194, 5.503142, 10.507395], [5.734338, 1.040644, 10.399787], [5.114581, 4.961637, 10.397361], [1.811978, 0.41438, 10.352322], [5.996765, -1.044445, 8.612337], [5.272468, 3.076422, 8.391014], [4.791803, 6.787258, 8.317948], [7.089367, 5.176851, 8.424071], [3.803772, 0.606491, 8.426079], [4.637553, 4.686849, 6.156613], [1.814673, 0.209913, 6.388996], [3.68187, -1.779197, 6.23733], [9.116078, 5.713678, 6.567218], [5.461639, 0.139936, 6.228333]]}, "relaxed_by_dft_angstrom": {"symbols": ["Al", "Al", "Al", "Al", "Al", "Al", "Al", "Al", "Al", "Al", "Al", "Al", "Al", "Al", "Al", "Al", "Al", "Al", "Al", "Al", "Al", "Al", "Al", "Al", "Al", "Al", "Al", "Al", "Al", "Al", "Al", "Al", "Al", "Al", "Al", "Al", "Al", "Al", "Al", "Al", "Al", "Al", "I", "Al", "Al", "Al", "Al", "Al", "Al", "Al", "Al", "Al", "Al", "Al", "Al", "Al", "Al", "Al", "Al", "Al", "Al", "Al", "Al", "Al", "Al", "Al", "Al", "Al", "Al", "Al", "Al", "Al", "Al", "Al", "Al", "Al", "Al", "Al", "Al", "Al", "Al", "Al", "Al", "Al", "Al", "Al", "Al", "Al", "Al", "Al", "Al", "Al", "Al", "Al", "Al", "Al", "Al", "Al", "Al", "Al"], "cell": [[8.470856, -2.823619, 0.0], [2.823619, 8.470856, 0.0], [0.0, 0.0, 20.58118]], "positions": [[8.654421, 2.784264, 16.672021], [2.931373, 2.76333, 16.720694], [3.026615, 5.525737, 16.612973], [8.563168, -2.862435, 16.424219], [8.668017, -0.012287, 16.718277], [10.094726, 4.174837, 18.563703], [4.432377, 4.157222, 18.591943], [7.22852, 1.367166, 18.572184], [1.570148, 1.322121, 18.599784], [10.079368, 1.37249, 18.650975], [8.678683, -2.909245, -0.009068], [8.674719, -0.063736, -0.003187], [8.679042, 2.78106, -0.017725], [3.022825, 2.733091, -0.010076], [3.051879, 5.597058, -0.003955], [1.631926, 1.302696, 2.000006], [10.119729, 1.375696, 1.914614], [10.108195, 4.164885, 2.023012], [4.468433, 4.15061, 1.954269], [7.293619, 1.383761, 1.96249], [3.040043, 2.769739, 3.820748], [3.07928, 5.574023, 3.95662], [5.769918, 2.645034, 4.060905], [8.753678, -0.02888, 3.844179], [8.726158, 2.736294, 3.968421], [2.950785, 6.657295, 14.256985], [7.967236, -0.754515, 14.332409], [7.459143, 3.264072, 14.345907], [9.770328, 1.47525, 14.540968], [3.553762, 2.635743, 14.227899], [7.755334, 1.262792, 12.416371], [1.503507, 2.392376, 12.384145], [9.428493, 3.467935, 12.39108], [3.166182, 4.639931, 12.364223], [5.472397, 2.972099, 12.325733], [9.654313, 1.533167, 10.369953], [3.448791, 2.654941, 10.387925], [2.940266, 6.640485, 10.414639], [8.02393, -0.661717, 10.355117], [7.425023, 3.260041, 10.406987], [3.026887, 4.650894, 8.364427], [8.332687, -2.643564, 8.440342], [7.645403, 1.725273, 7.344365], [1.603125, 2.32037, 8.257548], [9.43804, 3.66203, 8.493869], [8.138666, -0.968206, 6.203842], [7.213768, 4.052202, 5.790051], [10.218881, 1.178293, 5.893025], [3.769345, 2.199403, 6.27639], [2.702414, 6.6475, 6.400594], [3.009451, -0.039635, 16.671351], [8.579538, 5.590799, 16.71502], [5.853371, -0.122028, 16.620542], [5.740157, 2.777001, 16.447838], [5.846916, 5.630466, 16.713542], [4.447581, 1.346609, 18.569764], [7.260209, -1.497012, 18.588049], [4.401443, 7.014901, 18.561966], [7.216821, 4.152744, 18.59656], [4.431662, -1.452347, 18.653225], [5.843926, 2.746464, -0.013352], [5.838906, 5.588316, -0.001948], [3.026675, -0.06552, -0.003407], [8.67544, 5.558042, -0.000528], [5.880717, -0.075765, -0.002414], [7.256704, 4.142224, 1.986755], [4.447218, -1.489314, 1.951635], [4.462109, 1.312492, 1.962559], [7.325323, -1.533805, 1.958821], [4.446101, 7.027455, 2.026127], [8.663232, 5.566898, 3.930687], [5.984052, -0.130098, 3.786307], [0.203258, -0.073904, 4.160575], [5.844421, 5.573603, 3.866094], [3.146041, -0.051394, 4.052977], [5.769528, 1.014439, 14.271229], [5.127286, 4.887347, 14.331553], [1.82339, 0.438035, 14.33401], [4.135669, -1.34818, 14.54484], [9.219902, 5.467289, 14.227286], [4.934492, 6.914113, 12.417437], [7.137638, 5.214008, 12.406718], [3.793196, 0.653895, 12.366485], [6.014868, -0.990606, 12.370545], [-0.136546, 0.168377, 12.315841], [4.006561, -1.327799, 10.407181], [9.134835, 5.489062, 10.476951], [5.766819, 1.009305, 10.387746], [5.116762, 4.940569, 10.397556], [1.82313, 0.399631, 10.359074], [6.012062, -1.064274, 8.563501], [5.295584, 3.053415, 8.411074], [4.820951, 6.804, 8.331048], [7.092583, 5.194269, 8.402343], [3.810673, 0.584748, 8.405793], [4.656929, 4.722434, 6.180409], [1.829315, 0.235639, 6.39541], [3.726059, -1.738644, 6.195456], [9.127942, 5.647072, 6.56203], [5.50376, 0.18646, 6.25177]]}}], "run_times": ["r²SCAN equation of state in the DFT code (1 atoms): 5 s on 16 vCPUs (AMD EPYC).", "vibrations with the learned potential PET-OMat (108 atoms): 67 s on 16 vCPUs (Intel Xeon).", "search for sites, and vibrations, with the learned potential PET-OMat, 4 runs (88 to 108 atoms): 72 to 223 s each on 16 vCPUs (AMD EPYC, Intel Xeon).", "r²SCAN relaxation, 14 runs (88 to 108 atoms): 35 to 1,176 s each on 16 vCPUs (AMD EPYC, Intel Xeon).", "search for the boundary's structure with the learned potential PET-OMat, 3 runs (88 to 100 atoms): 37 to 52 s each on 16 vCPUs (Intel Xeon)."]}